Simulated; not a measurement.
{"material": "ScNi₂Ga on β-Ga₂O₃(001)", "family": "contacts to zinc oxide and gallium oxide", "design": {"semiconductor": "beta-Ga2O3", "face": "(001)", "contact": "ScNi2Ga"}, "name": "ScNi₂Ga on β-Ga₂O₃(001)", "semiconductor": "beta-Ga2O3", "semiconductor_face": "(001)", "contact": "ScNi2Ga", "contact_structure": "relaxed from COD 1523490", "contact_space_group": "Fm-3m", "spin": "none, so any magnetic order is left out", "terminating_element": null, "segregated_element": null, "method": "Periodic cells of alternating semiconductor and contact, each with two interfaces and its own orientation of the contact, which takes the strain. The learned potential PET-MAD chose each cell's endings and arrangement. The DFT code then relaxed all but the semiconductor's middle in r²SCAN (PAW, 480 eV). A barrier joins r²SCAN's Fermi level to the bulk's HSE06 band edges through the electrostatic potential in that middle. It and the interface energy are means of the cell's two interfaces. The interface energy is against the bulk semiconductor and the strained contact, whose strain energy is the learned potential's, at the chemical potentials given, which are in the middle of any range that is left free, and against the pure element for any added atoms. That with no reservoir has each cell at the potentials that favour it least, of those that the two crystals allow. A relaxation has settled once its forces are under 0.12 eV/Å and the next step promises under 0.03 eV, or once they are under 0.35 eV/Å and two steps have gained under 0.03 eV.", "check_against_measurements": {"summary": "This method failed its comparison with measurements on such contacts. Against published electron barriers of 28 contacts on ZnO and β-Ga₂O₃, it was 0.57 eV off (root mean square), and 0.28 eV too low on average. The difference between two contacts was 0.75 eV off, which is worse than the 0.25 eV of predicting none, as it makes barriers vary with the metal far more than measured ones do. Compounds and interface energies are unchecked. That comparison came before the search was made to favour stoichiometric faces, and a rerun of most of its cases was still worse than predicting none. The calculated gaps of ZnO and β-Ga₂O₃ are only 2.50 and 4.19 eV, against a measured 3.35 (as quoted in Allen's thesis, University of Canterbury, 2008) and 4.88 (as quoted by Mock et al., Physical Review B 96, 245205, 2017), so hole barriers are probably too low. So these values are this method's, and aren't known to be a real contact's.", "properties": {}}, "notes": ["every interface is clean and at 0 K; the search lets the outer 3 to 4 Å of each crystal mix, which for a reactive metal can take up most or all of the contact, as that may be only 11 Å thick", "the search is short and can miss the lowest arrangement, and the barriers have no image lowering or band bending", "the k-mesh is shifted to leave out the zone's centre, so states at a band's very edge aren't sampled; a negative barrier means that the Fermi level lies in the band, and its size is rough", "in choosing the cells, any more or less O than a stoichiometric face has was priced at whichever end of the semiconductor's range of chemical potentials favours it least"], "caution": "Some of these results are doubtful; see the notes after them.", "electron_barrier_eV": 0.03, "hole_barrier_eV": 4.16, "hse06_band_gap_eV": 4.19, "interface_energy_J_per_m2": -0.41, "interface_energy_with_no_reservoir_J_per_m2": 0.57, "values_are": "means over the cells", "cells_without_a_result": 0, "barrier_standard_error_eV": 0.19, "barrier_standard_error_is": "from the difference between a cell's two interfaces", "chemical_potentials_against_the_elements_eV": {"Ga": -0.76, "O": -2.97, "Sc": -0.76, "Ni": -0.38}, "cells": [{"contact_face": "(100)", "contact_strains_percent": [2.4, 1.5], "area_angstrom2": 74.5, "formula": "Ga82Ni32O105Sc21", "electron_barrier_eV": -0.03, "hole_barrier_eV": 4.22, "interface_energy_J_per_m2": -0.51, "rough_electron_barriers_at_the_semiconductors_upper_and_lower_faces_from_the_field_in_its_middle_eV": [0.27, -0.33], "k_mesh": [4, 2, 1], "largest_force_eV_per_angstrom": 0.064, "relaxation_settled": true, "thickest_mixed_layer_angstrom": 1.1, "contact_atoms": 71, "contact_atoms_over_3.6_angstrom_from_the_semiconductors": 41, "structure_from_the_learned_potential": {"lattice_angstrom": [[-6.077, 0.0, 0.0], [0.0, -12.256, 0.0], [1.535, -5.305, 37.877]], "species": ["Sc", "Sc", "Ga", "Ga", "Sc", "Ga", "Ga", "Sc", "Ni", "Ni", "Ni", "Ni", "Ni", "Ni", "Ni", "Ni", "Ga", "Ga", "Ga", "Sc", "Sc", "Sc", "Sc", "Sc", "O", "O", "O", "O", "O", "O", "O", "O", "Ga", "Ga", "Ga", "O", "Ga", "O", "O", "O", "Ga", "Ga", "Ga", "Ga", "O", "O", "O", "O", "O", "O", "O", "O", "Ga", "Ga", "Ga", "Ga", "O", "O", "O", "O", "Ga", "Ga", "Ga", "Ga", "O", "O", "O", "O", "O", "O", "O", "O", "Ga", "Ga", "Ga", "Ga", "O", "O", "O", "O", "Ga", "Ga", "Ga", "Ga", "O", "O", "O", "O", "O", "O", "O", "O", "Ga", "Ga", "Ga", "Ga", "O", "O", "O", "O", "Ga", "Ga", "Ga", "Ga", "O", "O", "O", "O", "O", "O", "O", "O", "Ga", "Ga", "Ga", "Ga", "O", "O", "O", "O", "Ga", "Ga", "Ga", "Ga", "O", "O", "O", "O", "O", "O", "O", "O", "Ga", "Ga", "Ga", "Ga", "O", "O", "O", "O", "Ga", "Ga", "Ga", "Ga", "O", "O", "O", "O", "O", "O", "O", "O", "Ga", "Ga", "Ga", "Ga", "O", "O", "O", "O", "Ga", "Ga", "Ga", "Ga", "O", "O", "O", "O", "O", "O", "O", "O", "Ga", "Ga", "Ga", "Ga", "O", "Ga", "O", "O", "O", "Ga", "Ga", "Ga", "O", "O", "O", "O", "O", "O", "O", "O", "Sc", "Sc", "Sc", "Sc", "Ga", "Ga", "O", "Ga", "Ni", "Ni", "Ni", "Ni", "Ni", "Ni", "Ni", "Ni", "Sc", "Sc", "Sc", "Ga", "Ga", "Sc", "Ga", "Ga", "Ni", "Ni", "Ni", "Ni", "Ni", "Ni", "Ni", "Ni", "Sc", "Ga", "Sc", "Ga", "Sc", "Ga", "Sc", "Ga", "Ni", "Ni", "Ni", "Ni", "Ni", "Ni", "Ni", "Ni"], "cartesian_positions_angstrom": [[-0.206, -4.574, -16.169], [-3.217, -7.66, -16.12], [-3.243, -10.619, -15.985], [-3.246, -4.715, -15.993], [-0.122, -10.706, -15.834], [-0.171, -7.677, -15.862], [-0.3, -1.51, -15.74], [-3.262, -1.372, -15.653], [-1.804, -3.322, -14.666], [-4.664, -3.338, -14.636], [-1.82, -9.078, -14.549], [-4.594, -9.095, -14.498], [-1.61, -6.105, -14.495], [-4.824, -6.089, -14.463], [-1.801, -11.738, -14.382], [-4.419, -11.688, -14.088], [-3.201, -7.429, -13.436], [-0.216, -4.477, -13.378], [-4.651, -1.586, -13.069], [-1.691, -1.281, -12.593], [-3.2, -4.581, -12.6], [-0.112, -7.427, -12.524], [-3.076, -10.425, -12.279], [-0.014, -10.749, -12.076], [-1.419, -9.019, -11.886], [-4.779, -9.004, -11.862], [-3.14, -2.475, -11.811], [-6.053, -1.841, -11.747], [-1.788, -11.88, -11.167], [-3.091, -5.889, -10.873], [-4.689, -11.796, -10.764], [-0.054, -6.358, -10.78], [-6.086, -2.761, -10.178], [-1.572, -8.89, -10.022], [-3.083, -2.888, -10.003], [-4.641, -3.863, -10.012], [-4.653, -8.949, -9.999], [-1.498, -3.825, -10.005], [-3.086, -9.913, -9.923], [-0.107, -9.968, -9.775], [-1.56, -5.736, -9.656], [-4.604, -5.768, -9.642], [-3.072, -11.838, -9.595], [-5.991, -11.822, -9.322], [-3.062, -1.415, -8.914], [-0.021, -1.435, -8.864], [-4.556, -7.575, -8.828], [-1.588, -7.544, -8.827], [-0.017, -5.529, -8.203], [-1.537, -11.658, -8.196], [-3.062, -5.503, -8.193], [-4.515, -11.647, -8.072], [-3.045, -7.354, -7.4], [-0.012, -7.354, -7.39], [-1.518, -1.297, -7.405], [-4.548, -1.291, -7.36], [-4.555, -3.201, -7.231], [-1.532, -3.207, -7.231], [-3.031, -9.304, -7.193], [-0.003, -9.302, -7.17], [-0.005, -4.201, -6.855], [-3.044, -4.211, -6.828], [-1.523, -10.3, -6.816], [-4.548, -10.258, -6.77], [-4.562, -7.032, -6.274], [-3.022, -0.939, -6.286], [-1.526, -7.019, -6.27], [-0.006, -0.927, -6.285], [-4.557, -10.783, -5.047], [-3.041, -4.636, -5.066], [-1.521, -10.781, -5.07], [-0.0, -4.622, -5.082], [-4.557, -7.505, -4.484], [-3.038, -1.377, -4.484], [-1.519, -7.505, -4.484], [0.0, -1.377, -4.484], [-4.557, -2.371, -4.196], [-3.038, -8.498, -4.196], [-1.519, -2.371, -4.196], [0.0, -8.498, -4.196], [-4.557, -4.28, -3.866], [-3.038, -10.408, -3.866], [-1.519, -4.28, -3.866], [0.0, -10.408, -3.866], [-4.557, -6.171, -3.178], [-3.038, -0.043, -3.178], [-1.519, -6.171, -3.178], [0.0, -0.043, -3.178], [-4.557, -10.242, -2.462], [-3.038, -4.115, -2.462], [-1.519, -10.242, -2.462], [0.0, -4.115, -2.462], [-4.557, -12.133, -1.775], [-3.038, -6.005, -1.775], [-1.519, -12.133, -1.775], [0.0, -6.005, -1.775], [-4.557, -1.787, -1.445], [-3.038, -7.915, -1.445], [-1.519, -1.787, -1.445], [0.0, -7.915, -1.445], [-4.557, -8.908, -1.156], [-3.038, -2.78, -1.156], [-1.519, -8.908, -1.156], [0.0, -2.78, -1.156], [-4.557, -5.652, -0.616], [-3.038, -11.78, -0.616], [-1.519, -5.652, -0.616], [0.0, -11.78, -0.616], [-4.557, -9.376, 0.616], [-3.038, -3.248, 0.616], [-1.519, -9.376, 0.616], [0.0, -3.248, 0.616], [-4.557, -6.119, 1.156], [-3.038, -12.247, 1.156], [-1.519, -6.119, 1.156], [0.0, -12.247, 1.156], [-4.557, -0.985, 1.445], [-3.038, -7.113, 1.445], [-1.519, -0.985, 1.445], [0.0, -7.113, 1.445], [-4.557, -2.894, 1.775], [-3.038, -9.022, 1.775], [-1.519, -2.894, 1.775], [0.0, -9.022, 1.775], [-4.557, -4.785, 2.462], [-3.038, -10.913, 2.462], [-1.519, -4.785, 2.462], [0.0, -10.913, 2.462], [-4.557, -8.857, 3.178], [-3.038, -2.729, 3.178], [-1.519, -8.857, 3.178], [0.0, -2.729, 3.178], [-4.557, -10.747, 3.866], [-3.038, -4.619, 3.866], [-1.519, -10.747, 3.866], [0.0, -4.619, 3.866], [-4.557, -0.401, 4.196], [-3.038, -6.529, 4.196], [-1.519, -0.401, 4.196], [0.0, -6.529, 4.196], [-4.557, -7.522, 4.484], [-3.038, -1.394, 4.484], [-1.519, -7.522, 4.484], [0.0, -1.394, 4.484], [-4.554, -4.268, 5.056], [-3.043, -10.381, 5.049], [-1.519, -4.256, 5.051], [0.003, -10.374, 5.041], [-4.551, -7.955, 6.279], [-3.045, -1.877, 6.266], [-1.511, -7.966, 6.275], [-0.007, -1.876, 6.268], [-0.002, -10.836, 6.793], [-1.513, -4.717, 6.807], [-3.045, -10.841, 6.809], [-4.549, -4.725, 6.82], [-1.521, -11.842, 7.121], [0.002, -5.694, 7.187], [-3.025, -5.7, 7.206], [-4.567, -11.842, 7.195], [-1.531, -1.515, 7.392], [-3.031, -7.618, 7.397], [-4.562, -1.533, 7.395], [-6.064, -7.609, 7.404], [-3.038, -9.485, 8.116], [-6.057, -9.497, 8.114], [-4.567, -3.398, 8.151], [-1.531, -3.414, 8.172], [-0.038, -1.347, 8.814], [-3.025, -1.345, 8.821], [-1.484, -7.447, 8.84], [-4.569, -7.424, 8.886], [-4.513, -9.271, 9.506], [-1.467, -9.293, 9.54], [-0.042, -3.241, 9.557], [-3.067, -3.21, 9.571], [-1.524, -11.184, 9.775], [-6.07, -12.153, 9.905], [-4.504, -11.173, 9.953], [-0.006, -5.134, 10.039], [-3.117, -5.121, 10.068], [-2.989, -12.209, 10.028], [-1.56, -6.114, 10.08], [-4.608, -6.194, 10.292], [-4.617, -2.79, 10.687], [-2.962, -8.899, 10.705], [-6.027, -9.176, 10.763], [-1.545, -3.079, 10.83], [-2.981, -0.583, 11.74], [-6.061, -0.136, 11.764], [-1.627, -6.389, 11.944], [-4.643, -6.931, 12.002], [-4.674, -1.577, 12.242], [-5.618, -10.335, 12.359], [-2.963, -8.052, 12.472], [-1.662, -4.242, 12.486], [-1.627, -0.724, 13.119], [-0.115, -6.983, 13.212], [-3.951, -9.663, 13.397], [-4.731, -4.122, 13.45], [-2.423, -10.731, 13.976], [-3.986, -0.297, 14.352], [-0.827, -9.027, 14.267], [-3.008, -2.644, 14.283], [-0.174, -2.251, 14.526], [-0.302, -11.568, 14.725], [-0.245, -5.12, 14.771], [-3.111, -5.16, 14.829], [-4.583, -9.819, 15.41], [-1.651, -7.021, 15.838], [-1.956, -0.724, 15.937], [-4.69, -6.698, 16.047], [-1.67, -3.709, 16.128], [-4.683, -3.674, 16.177], [-4.997, -0.731, 16.309], [-1.688, -10.021, 16.233], [-3.13, -5.394, 17.521], [-3.21, -2.23, 17.669], [-0.3, -2.237, 17.605], [-0.203, -11.377, 17.576], [-3.309, -11.362, 17.563], [-3.332, -8.407, 17.414], [-0.064, -8.393, 17.368], [-0.248, -5.375, 17.47], [-4.754, -6.865, 19.036], [-4.751, -3.854, 19.038], [-1.72, -3.834, 19.034], [-1.727, -0.647, 18.913], [-4.777, -0.723, 19.066], [-4.787, -9.865, 18.86], [-1.751, -9.792, 19.012], [-1.699, -6.839, 18.966], [-0.179, -5.307, 20.541], [-0.132, -2.338, 20.453], [-3.262, -2.27, 20.421], [-3.24, -11.44, 20.391], [-0.217, -11.381, 20.357], [-0.342, -8.204, 20.566], [-3.113, -8.175, 20.595], [-3.237, -5.365, 20.534]]}, "structure_relaxed_in_r2scan": {"lattice_angstrom": [[-6.077, 0.0, 0.0], [0.0, -12.256, 0.0], [1.428, -5.281, 38.02]], "species": ["Sc", "Sc", "Ga", "Ga", "Sc", "Ga", "Ga", "Sc", "Ni", "Ni", "Ni", "Ni", "Ni", "Ni", "Ni", "Ni", "Ga", "Ga", "Ga", "Sc", "Sc", "Sc", "Sc", "Sc", "O", "O", "O", "O", "O", "O", "O", "O", "Ga", "Ga", "Ga", "O", "Ga", "O", "O", "O", "Ga", "Ga", "Ga", "Ga", "O", "O", "O", "O", "O", "O", "O", "O", "Ga", "Ga", "Ga", "Ga", "O", "O", "O", "O", "Ga", "Ga", "Ga", "Ga", "O", "O", "O", "O", "O", "O", "O", "O", "Ga", "Ga", "Ga", "Ga", "O", "O", "O", "O", "Ga", "Ga", "Ga", "Ga", "O", "O", "O", "O", "O", "O", "O", "O", "Ga", "Ga", "Ga", "Ga", "O", "O", "O", "O", "Ga", "Ga", "Ga", "Ga", "O", "O", "O", "O", "O", "O", "O", "O", "Ga", "Ga", "Ga", "Ga", "O", "O", "O", "O", "Ga", "Ga", "Ga", "Ga", "O", "O", "O", "O", "O", "O", "O", "O", "Ga", "Ga", "Ga", "Ga", "O", "O", "O", "O", "Ga", "Ga", "Ga", "Ga", "O", "O", "O", "O", "O", "O", "O", "O", "Ga", "Ga", "Ga", "Ga", "O", "O", "O", "O", "Ga", "Ga", "Ga", "Ga", "O", "O", "O", "O", "O", "O", "O", "O", "Ga", "Ga", "Ga", "Ga", "O", "Ga", "O", "O", "O", "Ga", "Ga", "Ga", "O", "O", "O", "O", "O", "O", "O", "O", "Sc", "Sc", "Sc", "Sc", "Ga", "Ga", "O", "Ga", "Ni", "Ni", "Ni", "Ni", "Ni", "Ni", "Ni", "Ni", "Sc", "Sc", "Sc", "Ga", "Ga", "Sc", "Ga", "Ga", "Ni", "Ni", "Ni", "Ni", "Ni", "Ni", "Ni", "Ni", "Sc", "Ga", "Sc", "Ga", "Sc", "Ga", "Sc", "Ga", "Ni", "Ni", "Ni", "Ni", "Ni", "Ni", "Ni", "Ni"], "cartesian_positions_angstrom": [[-0.144, -4.444, -16.345], [-3.124, -7.574, -16.266], [-3.127, -10.526, -15.914], [-3.155, -4.686, -16.045], [-0.04, -10.656, -15.896], [-0.075, -7.565, -16.027], [-0.211, -1.49, -15.755], [-3.184, -1.157, -15.474], [-1.8, -3.243, -14.666], [-4.547, -3.308, -14.664], [-1.674, -8.866, -14.676], [-4.572, -8.927, -14.634], [-1.419, -6.098, -14.653], [-4.844, -6.046, -14.657], [-1.59, -11.61, -14.232], [-4.549, -11.609, -14.049], [-3.139, -7.203, -13.595], [-0.163, -4.46, -13.492], [-4.687, -1.577, -13.096], [-1.694, -1.211, -12.48], [-3.147, -4.464, -12.689], [-0.04, -7.415, -12.583], [-3.016, -9.958, -12.701], [0.083, -10.722, -12.046], [-1.341, -8.973, -11.818], [-4.724, -8.95, -11.791], [-3.102, -2.483, -11.742], [-6.06, -1.953, -11.769], [-1.543, -12.068, -10.813], [-3.072, -5.817, -10.86], [-4.71, -11.897, -10.725], [-0.03, -6.312, -10.784], [-6.076, -2.777, -10.153], [-1.538, -8.95, -9.987], [-3.069, -2.914, -9.959], [-4.637, -3.856, -9.898], [-4.596, -9.0, -9.955], [-1.478, -3.827, -9.905], [-3.048, -9.958, -9.86], [-0.056, -9.984, -9.719], [-1.542, -5.747, -9.689], [-4.593, -5.772, -9.68], [-3.12, -11.868, -9.64], [-6.128, -11.903, -9.418], [-3.08, -1.443, -8.848], [-0.028, -1.485, -8.8], [-4.546, -7.581, -8.816], [-1.58, -7.56, -8.823], [-0.017, -5.544, -8.164], [-1.55, -11.679, -8.099], [-3.057, -5.52, -8.152], [-4.576, -11.672, -8.067], [-3.05, -7.356, -7.41], [-0.013, -7.354, -7.4], [-1.54, -1.286, -7.389], [-4.571, -1.279, -7.382], [-4.564, -3.198, -7.132], [-1.544, -3.202, -7.133], [-3.049, -9.304, -7.122], [-0.012, -9.289, -7.098], [-0.014, -4.205, -6.853], [-3.054, -4.221, -6.818], [-1.531, -10.31, -6.813], [-4.568, -10.302, -6.797], [-4.566, -7.028, -6.254], [-3.049, -0.934, -6.255], [-1.53, -7.027, -6.255], [-0.017, -0.929, -6.253], [-4.559, -10.762, -5.026], [-3.041, -4.636, -5.031], [-1.522, -10.76, -5.035], [-0.003, -4.621, -5.051], [-4.557, -7.505, -4.484], [-3.038, -1.377, -4.484], [-1.519, -7.505, -4.484], [0.0, -1.377, -4.484], [-4.557, -2.371, -4.196], [-3.038, -8.498, -4.196], [-1.519, -2.371, -4.196], [0.0, -8.498, -4.196], [-4.557, -4.28, -3.866], [-3.038, -10.408, -3.866], [-1.519, -4.28, -3.866], [0.0, -10.408, -3.866], [-4.557, -6.171, -3.178], [-3.038, -0.043, -3.178], [-1.519, -6.171, -3.178], [0.0, -0.043, -3.178], [-4.557, -10.242, -2.462], [-3.038, -4.115, -2.462], [-1.519, -10.242, -2.462], [0.0, -4.115, -2.462], [-4.557, -12.133, -1.775], [-3.038, -6.005, -1.775], [-1.519, -12.133, -1.775], [0.0, -6.005, -1.775], [-4.557, -1.787, -1.445], [-3.038, -7.915, -1.445], [-1.519, -1.787, -1.445], [0.0, -7.915, -1.445], [-4.557, -8.908, -1.156], [-3.038, -2.78, -1.156], [-1.519, -8.908, -1.156], [0.0, -2.78, -1.156], [-4.557, -5.652, -0.616], [-3.038, -11.78, -0.616], [-1.519, -5.652, -0.616], [0.0, -11.78, -0.616], [-4.557, -9.376, 0.616], [-3.038, -3.248, 0.616], [-1.519, -9.376, 0.616], [0.0, -3.248, 0.616], [-4.557, -6.119, 1.156], [-3.038, -12.247, 1.156], [-1.519, -6.119, 1.156], [0.0, -12.247, 1.156], [-4.557, -0.985, 1.445], [-3.038, -7.113, 1.445], [-1.519, -0.985, 1.445], [0.0, -7.113, 1.445], [-4.557, -2.894, 1.775], [-3.038, -9.022, 1.775], [-1.519, -2.894, 1.775], [0.0, -9.022, 1.775], [-4.557, -4.785, 2.462], [-3.038, -10.913, 2.462], [-1.519, -4.785, 2.462], [0.0, -10.913, 2.462], [-4.557, -8.857, 3.178], [-3.038, -2.729, 3.178], [-1.519, -8.857, 3.178], [0.0, -2.729, 3.178], [-4.557, -10.747, 3.866], [-3.038, -4.619, 3.866], [-1.519, -10.747, 3.866], [0.0, -4.619, 3.866], [-4.557, -0.401, 4.196], [-3.038, -6.529, 4.196], [-1.519, -0.401, 4.196], [0.0, -6.529, 4.196], [-4.557, -7.522, 4.484], [-3.038, -1.394, 4.484], [-1.519, -7.522, 4.484], [0.0, -1.394, 4.484], [-4.554, -4.288, 5.032], [-3.042, -10.396, 5.024], [-1.518, -4.278, 5.026], [0.002, -10.39, 5.015], [-4.544, -7.969, 6.257], [-3.04, -1.903, 6.239], [-1.504, -7.974, 6.254], [-0.003, -1.899, 6.241], [-0.006, -10.861, 6.787], [-1.505, -4.738, 6.803], [-3.045, -10.863, 6.805], [-4.543, -4.744, 6.819], [-1.523, -11.875, 7.046], [0.01, -5.727, 7.117], [-3.02, -5.731, 7.129], [-4.566, -11.878, 7.085], [-1.525, -1.546, 7.399], [-3.024, -7.642, 7.409], [-4.557, -1.559, 7.4], [-6.054, -7.638, 7.416], [-3.022, -9.499, 8.078], [-6.055, -9.515, 8.074], [-4.563, -3.416, 8.119], [-1.514, -3.434, 8.136], [-0.026, -1.355, 8.78], [-3.012, -1.374, 8.782], [-1.476, -7.463, 8.823], [-4.559, -7.459, 8.859], [-4.481, -9.31, 9.515], [-1.443, -9.324, 9.542], [-0.034, -3.264, 9.558], [-3.067, -3.234, 9.591], [-1.499, -11.22, 9.713], [-6.029, -12.163, 9.904], [-4.452, -11.218, 9.788], [0.008, -5.17, 9.976], [-3.128, -5.159, 9.969], [-2.957, -12.244, 10.023], [-1.56, -6.121, 10.082], [-4.603, -6.224, 10.296], [-4.615, -2.795, 10.651], [-2.942, -8.926, 10.675], [-5.997, -9.241, 10.721], [-1.536, -3.133, 10.786], [-2.961, -0.652, 11.698], [-5.984, -0.124, 11.725], [-1.632, -6.403, 11.922], [-4.638, -6.963, 11.992], [-4.687, -1.593, 12.261], [-5.675, -10.346, 12.409], [-2.965, -8.086, 12.476], [-1.584, -4.252, 12.531], [-1.774, -0.776, 13.218], [-0.135, -6.967, 13.263], [-3.983, -9.671, 13.343], [-4.704, -4.129, 13.491], [-2.435, -10.775, 13.912], [-4.068, -0.441, 14.397], [-0.786, -9.029, 14.284], [-2.838, -2.747, 14.278], [-0.203, -2.203, 14.548], [-0.339, -11.664, 14.699], [-0.313, -5.087, 14.791], [-3.046, -5.152, 14.888], [-4.541, -10.002, 15.356], [-1.59, -7.027, 15.984], [-2.035, -0.764, 16.007], [-4.701, -6.642, 16.052], [-1.643, -3.665, 16.246], [-4.643, -3.614, 16.202], [-5.068, -0.682, 16.39], [-1.728, -10.027, 16.162], [-3.13, -5.364, 17.582], [-3.356, -2.17, 17.844], [-0.235, -2.262, 17.757], [-0.396, -11.359, 17.616], [-3.214, -11.308, 17.619], [-3.459, -8.484, 17.249], [0.154, -8.609, 17.034], [-0.263, -5.227, 17.585], [-4.802, -6.959, 19.079], [-4.782, -3.877, 19.116], [-1.776, -3.773, 19.201], [-1.761, -0.659, 18.958], [-4.826, -0.559, 19.141], [-4.834, -9.893, 18.809], [-1.783, -9.484, 18.969], [-1.727, -6.653, 19.083], [-0.161, -5.29, 20.677], [-0.073, -2.262, 20.538], [-3.36, -2.188, 20.5], [-3.147, -11.239, 20.324], [-0.437, -11.173, 20.256], [-0.53, -7.954, 20.811], [-3.003, -7.926, 20.848], [-3.344, -5.361, 20.648]]}}, {"contact_face": "(110)", "contact_strains_percent": [1.5, -3.5], "area_angstrom2": 74.5, "formula": "Ga81Ni37O99Sc23", "electron_barrier_eV": 0.07, "hole_barrier_eV": 4.12, "interface_energy_J_per_m2": -0.22, "rough_electron_barriers_at_the_semiconductors_upper_and_lower_faces_from_the_field_in_its_middle_eV": [-0.06, 0.2], "k_mesh": [4, 2, 1], "largest_force_eV_per_angstrom": 0.098, "relaxation_settled": true, "thickest_mixed_layer_angstrom": 0.3, "contact_atoms": 78, "contact_atoms_over_3.6_angstrom_from_the_semiconductors": 54, "structure_from_the_learned_potential": {"lattice_angstrom": [[-6.077, 0.0, 0.0], [0.0, -12.256, 0.0], [0.087, 3.733, 37.873]], "species": ["Ga", "Ga", "Sc", "Ni", "Ni", "Ni", "Ga", "Ni", "Sc", "Ni", "Sc", "Ni", "Ni", "Ni", "Ga", "Sc", "Ni", "Sc", "Sc", "O", "O", "O", "O", "Ga", "Sc", "Ga", "Ga", "O", "O", "O", "O", "Ga", "Ga", "Ga", "Ga", "O", "O", "O", "O", "O", "O", "O", "O", "Ga", "Ga", "Ga", "Ga", "O", "O", "O", "O", "Ga", "Ga", "Ga", "Ga", "O", "O", "O", "O", "O", "O", "O", "O", "Ga", "Ga", "Ga", "Ga", "O", "O", "O", "O", "Ga", "Ga", "Ga", "Ga", "O", "O", "O", "O", "O", "O", "O", "O", "Ga", "Ga", "Ga", "Ga", "O", "O", "O", "O", "Ga", "Ga", "Ga", "Ga", "O", "O", "O", "O", "O", "O", "O", "O", "Ga", "Ga", "Ga", "Ga", "O", "O", "O", "O", "Ga", "Ga", "Ga", "Ga", "O", "O", "O", "O", "O", "O", "O", "O", "Ga", "Ga", "Ga", "Ga", "O", "O", "O", "O", "Ga", "Ga", "Ga", "Ga", "O", "O", "O", "O", "O", "O", "O", "O", "Ga", "Ga", "Ga", "Ga", "O", "O", "O", "O", "Ga", "Ga", "Ga", "Ga", "O", "O", "O", "O", "O", "O", "O", "O", "Ga", "Ga", "Ga", "Ga", "O", "O", "Ga", "Ga", "Ga", "O", "O", "Ga", "O", "O", "O", "O", "O", "O", "O", "Sc", "Sc", "Sc", "Sc", "Ni", "Ga", "Ni", "Ga", "Ni", "Ni", "Ni", "Ni", "Ni", "Ni", "Sc", "Ni", "Ni", "Sc", "Ga", "Sc", "Ga", "Ga", "Ni", "Ni", "Ni", "Ga", "Ga", "Ga", "Sc", "Sc", "Sc", "Ni", "Ni", "Ni", "Ni", "Ni", "Ni", "Ga", "Ga", "Ga", "Sc", "Sc", "Sc", "Ni", "Ni", "Ni", "Ni", "Ni", "Ni", "Ga", "Ga", "Ga", "Sc", "Sc", "Sc", "Ni", "Ni", "Ni"], "cartesian_positions_angstrom": [[-4.904, -2.792, -14.545], [-4.943, -11.035, -14.342], [-1.871, -2.836, -14.533], [-3.578, -8.994, -14.366], [-0.512, -0.646, -14.425], [-3.215, -0.635, -14.294], [-4.906, -6.891, -14.197], [-3.376, -4.908, -14.315], [-1.832, -7.169, -14.09], [-0.396, -4.973, -14.227], [-1.666, -10.62, -13.631], [-5.728, -9.007, -13.307], [-0.192, -2.756, -12.613], [-3.479, -2.719, -12.597], [-1.812, -1.049, -12.29], [-4.9, -0.646, -12.294], [-0.301, -7.245, -12.098], [-4.848, -4.91, -11.934], [-1.858, -4.758, -11.832], [-0.328, -5.804, -10.822], [-3.352, -5.863, -10.819], [-1.534, -12.082, -10.834], [-4.562, -11.996, -10.65], [-1.393, -8.743, -10.518], [-4.598, -8.784, -10.514], [-0.181, -2.71, -10.262], [-3.267, -2.689, -10.246], [-2.929, -9.782, -10.224], [-0.004, -9.866, -9.897], [-1.728, -3.843, -9.848], [-4.764, -3.854, -9.829], [-3.01, -11.689, -9.587], [-0.037, -11.739, -9.519], [-1.503, -5.669, -9.222], [-4.507, -5.636, -9.222], [-1.557, -7.551, -8.891], [-4.608, -7.519, -8.873], [-3.083, -1.422, -8.878], [-0.064, -1.426, -8.882], [-1.559, -11.616, -8.186], [-4.562, -11.62, -8.137], [0.004, -5.506, -8.028], [-3.022, -5.509, -8.009], [-4.559, -1.239, -7.463], [-1.535, -1.268, -7.47], [0.002, -7.492, -7.413], [-3.036, -7.498, -7.412], [-3.058, -9.379, -7.21], [-1.51, -3.183, -7.162], [-4.549, -3.169, -7.157], [-0.012, -9.364, -7.131], [-1.536, -10.33, -6.812], [-4.573, -10.34, -6.794], [-6.065, -4.105, -6.753], [-3.031, -4.097, -6.743], [-4.552, -7.105, -6.287], [-3.034, -0.932, -6.288], [-1.519, -7.108, -6.291], [-0.01, -0.928, -6.294], [-4.557, -10.78, -5.033], [-3.037, -4.652, -5.029], [-1.526, -10.777, -5.048], [0.001, -4.651, -5.033], [-4.557, -7.505, -4.484], [-3.038, -1.377, -4.484], [-1.519, -7.505, -4.484], [0.0, -1.377, -4.484], [-4.557, -2.371, -4.196], [-3.038, -8.498, -4.196], [-1.519, -2.371, -4.196], [0.0, -8.498, -4.196], [-4.557, -4.28, -3.866], [-3.038, -10.408, -3.866], [-1.519, -4.28, -3.866], [0.0, -10.408, -3.866], [-4.557, -6.171, -3.178], [-3.038, -0.043, -3.178], [-1.519, -6.171, -3.178], [0.0, -0.043, -3.178], [-4.557, -10.242, -2.462], [-3.038, -4.115, -2.462], [-1.519, -10.242, -2.462], [0.0, -4.115, -2.462], [-4.557, -12.133, -1.775], [-3.038, -6.005, -1.775], [-1.519, -12.133, -1.775], [0.0, -6.005, -1.775], [-4.557, -1.787, -1.445], [-3.038, -7.915, -1.445], [-1.519, -1.787, -1.445], [0.0, -7.915, -1.445], [-4.557, -8.908, -1.156], [-3.038, -2.78, -1.156], [-1.519, -8.908, -1.156], [0.0, -2.78, -1.156], [-4.557, -5.652, -0.616], [-3.038, -11.78, -0.616], [-1.519, -5.652, -0.616], [0.0, -11.78, -0.616], [-4.557, -9.376, 0.616], [-3.038, -3.248, 0.616], [-1.519, -9.376, 0.616], [0.0, -3.248, 0.616], [-4.557, -6.119, 1.156], [-3.038, -12.247, 1.156], [-1.519, -6.119, 1.156], [0.0, -12.247, 1.156], [-4.557, -0.985, 1.445], [-3.038, -7.113, 1.445], [-1.519, -0.985, 1.445], [0.0, -7.113, 1.445], [-4.557, -2.894, 1.775], [-3.038, -9.022, 1.775], [-1.519, -2.894, 1.775], [0.0, -9.022, 1.775], [-4.557, -4.785, 2.462], [-3.038, -10.913, 2.462], [-1.519, -4.785, 2.462], [0.0, -10.913, 2.462], [-4.557, -8.857, 3.178], [-3.038, -2.729, 3.178], [-1.519, -8.857, 3.178], [0.0, -2.729, 3.178], [-4.557, -10.747, 3.866], [-3.038, -4.619, 3.866], [-1.519, -10.747, 3.866], [0.0, -4.619, 3.866], [-4.557, -0.401, 4.196], [-3.038, -6.529, 4.196], [-1.519, -0.401, 4.196], [0.0, -6.529, 4.196], [-4.557, -7.522, 4.484], [-3.038, -1.394, 4.484], [-1.519, -7.522, 4.484], [0.0, -1.394, 4.484], [-4.556, -4.255, 5.065], [-3.032, -10.377, 5.038], [-1.519, -4.276, 5.067], [-0.006, -10.374, 5.034], [-4.555, -7.957, 6.259], [-3.053, -1.884, 6.28], [-1.518, -7.918, 6.289], [0.01, -1.882, 6.283], [-0.011, -10.854, 6.777], [-3.022, -10.857, 6.784], [-4.553, -4.692, 6.827], [-1.516, -4.722, 6.835], [-4.557, -11.834, 7.133], [-1.515, -11.871, 7.153], [-6.062, -5.67, 7.235], [-3.046, -5.672, 7.238], [-3.027, -7.595, 7.392], [-0.007, -7.595, 7.394], [-1.526, -1.545, 7.406], [-4.557, -1.498, 7.428], [-0.021, -9.496, 8.069], [-3.01, -9.492, 8.072], [-1.527, -3.402, 8.178], [-4.557, -3.417, 8.26], [-4.55, -7.474, 8.723], [-3.067, -1.34, 8.851], [-6.053, -1.344, 8.847], [-1.489, -7.376, 8.986], [-4.539, -9.38, 9.316], [-0.025, -3.209, 9.59], [-3.052, -3.236, 9.61], [-1.49, -9.22, 9.604], [-4.561, -11.224, 9.802], [-1.54, -11.152, 9.86], [-0.028, -12.143, 9.972], [-4.577, -6.205, 9.974], [-3.038, -12.168, 10.019], [-6.035, -5.057, 10.184], [-3.076, -5.133, 10.207], [-1.509, -6.227, 10.587], [-5.934, -9.066, 10.663], [-1.545, -2.771, 10.694], [-3.097, -9.003, 10.681], [-4.516, -2.951, 11.032], [-0.093, -0.495, 11.733], [-3.14, -0.445, 11.802], [-4.751, -6.732, 11.796], [-4.525, -8.75, 12.083], [-4.715, -4.738, 12.265], [-1.6, -1.686, 12.334], [-4.675, -1.509, 12.644], [-0.642, -7.193, 12.664], [-1.733, -9.406, 12.955], [-0.109, -11.337, 13.075], [-1.789, -5.2, 13.192], [-3.332, -11.248, 13.158], [-0.212, -3.473, 13.578], [-5.866, -9.28, 14.267], [-3.462, -9.38, 14.81], [-0.238, -1.257, 14.983], [-3.429, -5.315, 15.082], [-1.814, -7.417, 14.937], [-3.385, -1.111, 15.131], [-0.291, -5.306, 15.229], [-1.718, -11.34, 15.028], [-4.903, -7.228, 14.974], [-1.971, -3.209, 15.147], [-4.867, -11.45, 15.056], [-4.773, -3.222, 15.253], [-3.388, -11.375, 17.11], [-3.359, -3.211, 17.312], [-3.326, -7.34, 17.08], [-1.914, -9.357, 17.159], [-1.862, -1.166, 17.193], [-1.907, -5.278, 17.225], [-4.919, -1.189, 17.211], [-4.906, -5.291, 17.256], [-4.996, -9.308, 16.977], [-0.493, -7.282, 17.243], [-0.361, -11.417, 17.228], [-0.412, -3.244, 17.248], [-0.324, -1.171, 19.33], [-0.332, -5.282, 19.415], [-0.296, -9.33, 19.207], [-4.897, -11.375, 19.232], [-4.926, -3.23, 19.392], [-4.962, -7.304, 19.242], [-1.879, -3.23, 19.382], [-1.969, -7.301, 19.386], [-1.878, -11.387, 19.25], [-3.512, -9.356, 19.109], [-3.422, -1.193, 19.324], [-3.487, -5.241, 19.384], [-3.336, -3.228, 21.613], [-2.95, -7.293, 22.028], [-3.407, -11.392, 21.278], [-1.846, -1.188, 21.434], [-1.88, -5.224, 21.499], [-1.847, -9.385, 21.293], [-4.953, -5.334, 21.552], [-4.801, -9.187, 21.39], [-4.893, -1.201, 21.453], [-0.248, -11.321, 21.27], [-0.392, -3.2, 21.495], [-0.503, -7.328, 21.616]]}, "structure_relaxed_in_r2scan": {"lattice_angstrom": [[-6.077, 0.0, 0.0], [0.0, -12.256, 0.0], [0.04, 3.674, 37.939]], "species": ["Ga", "Ga", "Sc", "Ni", "Ni", "Ni", "Ga", "Ni", "Sc", "Ni", "Sc", "Ni", "Ni", "Ni", "Ga", "Sc", "Ni", "Sc", "Sc", "O", "O", "O", "O", "Ga", "Sc", "Ga", "Ga", "O", "O", "O", "O", "Ga", "Ga", "Ga", "Ga", "O", "O", "O", "O", "O", "O", "O", "O", "Ga", "Ga", "Ga", "Ga", "O", "O", "O", "O", "Ga", "Ga", "Ga", "Ga", "O", "O", "O", "O", "O", "O", "O", "O", "Ga", "Ga", "Ga", "Ga", "O", "O", "O", "O", "Ga", "Ga", "Ga", "Ga", "O", "O", "O", "O", "O", "O", "O", "O", "Ga", "Ga", "Ga", "Ga", "O", "O", "O", "O", "Ga", "Ga", "Ga", "Ga", "O", "O", "O", "O", "O", "O", "O", "O", "Ga", "Ga", "Ga", "Ga", "O", "O", "O", "O", "Ga", "Ga", "Ga", "Ga", "O", "O", "O", "O", "O", "O", "O", "O", "Ga", "Ga", "Ga", "Ga", "O", "O", "O", "O", "Ga", "Ga", "Ga", "Ga", "O", "O", "O", "O", "O", "O", "O", "O", "Ga", "Ga", "Ga", "Ga", "O", "O", "O", "O", "Ga", "Ga", "Ga", "Ga", "O", "O", "O", "O", "O", "O", "O", "O", "Ga", "Ga", "Ga", "Ga", "O", "O", "Ga", "Ga", "Ga", "O", "O", "Ga", "O", "O", "O", "O", "O", "O", "O", "Sc", "Sc", "Sc", "Sc", "Ni", "Ga", "Ni", "Ga", "Ni", "Ni", "Ni", "Ni", "Ni", "Ni", "Sc", "Ni", "Ni", "Sc", "Ga", "Sc", "Ga", "Ga", "Ni", "Ni", "Ni", "Ga", "Ga", "Ga", "Sc", "Sc", "Sc", "Ni", "Ni", "Ni", "Ni", "Ni", "Ni", "Ga", "Ga", "Ga", "Sc", "Sc", "Sc", "Ni", "Ni", "Ni", "Ni", "Ni", "Ni", "Ga", "Ga", "Ga", "Sc", "Sc", "Sc", "Ni", "Ni", "Ni"], "cartesian_positions_angstrom": [[-4.811, -2.753, -14.533], [-4.881, -11.024, -14.327], [-1.774, -2.819, -14.588], [-3.55, -8.993, -14.318], [-0.419, -0.646, -14.425], [-3.112, -0.615, -14.308], [-4.823, -6.878, -14.114], [-3.213, -4.913, -14.254], [-1.737, -7.234, -13.984], [-0.396, -4.99, -14.155], [-1.576, -10.625, -13.724], [-5.701, -8.99, -13.286], [-0.13, -2.77, -12.604], [-3.337, -2.754, -12.593], [-1.724, -1.014, -12.3], [-4.783, -0.673, -12.323], [-0.208, -7.229, -12.01], [-4.728, -4.918, -11.95], [-1.733, -4.758, -11.818], [-0.174, -5.79, -10.714], [-3.206, -5.816, -10.714], [-1.518, -12.104, -10.784], [-4.551, -12.021, -10.635], [-1.38, -8.733, -10.516], [-4.578, -8.814, -10.498], [-0.106, -2.706, -10.266], [-3.19, -2.696, -10.254], [-2.914, -9.787, -10.163], [0.006, -9.869, -9.867], [-1.645, -3.811, -9.809], [-4.689, -3.816, -9.79], [-3.0, -11.695, -9.584], [-0.025, -11.746, -9.529], [-1.557, -5.667, -9.244], [-4.559, -5.629, -9.247], [-1.554, -7.542, -8.834], [-4.598, -7.519, -8.856], [-3.065, -1.427, -8.846], [-0.042, -1.423, -8.847], [-1.551, -11.611, -8.162], [-4.558, -11.612, -8.116], [-0.025, -5.5, -8.009], [-3.06, -5.499, -7.99], [-4.563, -1.232, -7.468], [-1.539, -1.256, -7.471], [-0.019, -7.469, -7.423], [-3.051, -7.474, -7.418], [-3.062, -9.356, -7.153], [-1.524, -3.163, -7.094], [-4.565, -3.151, -7.089], [-0.019, -9.341, -7.09], [-1.539, -10.32, -6.815], [-4.579, -10.326, -6.795], [-6.08, -4.109, -6.756], [-3.046, -4.099, -6.747], [-4.568, -7.1, -6.27], [-3.041, -0.915, -6.267], [-1.534, -7.092, -6.264], [-0.014, -0.91, -6.272], [-4.558, -10.764, -5.018], [-3.04, -4.64, -5.01], [-1.526, -10.76, -5.032], [-0.0, -4.64, -5.013], [-4.557, -7.505, -4.484], [-3.038, -1.377, -4.484], [-1.519, -7.505, -4.484], [0.0, -1.377, -4.484], [-4.557, -2.371, -4.196], [-3.038, -8.498, -4.196], [-1.519, -2.371, -4.196], [0.0, -8.498, -4.196], [-4.557, -4.28, -3.866], [-3.038, -10.408, -3.866], [-1.519, -4.28, -3.866], [0.0, -10.408, -3.866], [-4.557, -6.171, -3.178], [-3.038, -0.043, -3.178], [-1.519, -6.171, -3.178], [0.0, -0.043, -3.178], [-4.557, -10.242, -2.462], [-3.038, -4.115, -2.462], [-1.519, -10.242, -2.462], [0.0, -4.115, -2.462], [-4.557, -12.133, -1.775], [-3.038, -6.005, -1.775], [-1.519, -12.133, -1.775], [0.0, -6.005, -1.775], [-4.557, -1.787, -1.445], [-3.038, -7.915, -1.445], [-1.519, -1.787, -1.445], [0.0, -7.915, -1.445], [-4.557, -8.908, -1.156], [-3.038, -2.78, -1.156], [-1.519, -8.908, -1.156], [0.0, -2.78, -1.156], [-4.557, -5.652, -0.616], [-3.038, -11.78, -0.616], [-1.519, -5.652, -0.616], [0.0, -11.78, -0.616], [-4.557, -9.376, 0.616], [-3.038, -3.248, 0.616], [-1.519, -9.376, 0.616], [0.0, -3.248, 0.616], [-4.557, -6.119, 1.156], [-3.038, -12.247, 1.156], [-1.519, -6.119, 1.156], [0.0, -12.247, 1.156], [-4.557, -0.985, 1.445], [-3.038, -7.113, 1.445], [-1.519, -0.985, 1.445], [0.0, -7.113, 1.445], [-4.557, -2.894, 1.775], [-3.038, -9.022, 1.775], [-1.519, -2.894, 1.775], [0.0, -9.022, 1.775], [-4.557, -4.785, 2.462], [-3.038, -10.913, 2.462], [-1.519, -4.785, 2.462], [0.0, -10.913, 2.462], [-4.557, -8.857, 3.178], [-3.038, -2.729, 3.178], [-1.519, -8.857, 3.178], [0.0, -2.729, 3.178], [-4.557, -10.747, 3.866], [-3.038, -4.619, 3.866], [-1.519, -10.747, 3.866], [0.0, -4.619, 3.866], [-4.557, -0.401, 4.196], [-3.038, -6.529, 4.196], [-1.519, -0.401, 4.196], [0.0, -6.529, 4.196], [-4.557, -7.522, 4.484], [-3.038, -1.394, 4.484], [-1.519, -7.522, 4.484], [0.0, -1.394, 4.484], [-4.557, -4.267, 5.042], [-3.033, -10.394, 5.018], [-1.519, -4.281, 5.043], [-0.005, -10.39, 5.015], [-4.555, -7.951, 6.246], [-3.05, -1.896, 6.257], [-1.519, -7.931, 6.265], [0.006, -1.895, 6.261], [-0.01, -10.865, 6.777], [-3.029, -10.868, 6.783], [-4.556, -4.696, 6.825], [-1.517, -4.718, 6.832], [-4.56, -11.861, 7.064], [-1.518, -11.886, 7.093], [-6.067, -5.683, 7.16], [-3.044, -5.68, 7.174], [-3.019, -7.603, 7.408], [-0.015, -7.606, 7.405], [-1.527, -1.559, 7.414], [-4.558, -1.518, 7.426], [-0.004, -9.502, 8.035], [-3.032, -9.498, 8.037], [-1.529, -3.403, 8.155], [-4.557, -3.413, 8.226], [-4.556, -7.454, 8.712], [-3.067, -1.336, 8.811], [-6.055, -1.343, 8.818], [-1.503, -7.401, 8.918], [-4.539, -9.374, 9.313], [-0.015, -3.208, 9.621], [-3.055, -3.24, 9.611], [-1.494, -9.214, 9.634], [-4.561, -11.235, 9.741], [-1.542, -11.153, 9.798], [-0.029, -12.14, 9.958], [-4.591, -6.19, 9.984], [-3.038, -12.168, 9.992], [-6.065, -5.073, 10.089], [-3.075, -5.135, 10.166], [-1.509, -6.22, 10.602], [-5.925, -9.068, 10.628], [-1.552, -2.744, 10.661], [-3.126, -8.99, 10.638], [-4.529, -2.964, 10.987], [-0.088, -0.49, 11.7], [-3.146, -0.462, 11.75], [-4.753, -6.716, 11.786], [-4.538, -8.745, 12.106], [-4.645, -4.732, 12.342], [-1.6, -1.685, 12.34], [-4.671, -1.49, 12.668], [-0.625, -7.154, 12.693], [-1.709, -9.401, 12.973], [-0.157, -11.346, 13.045], [-1.801, -5.163, 13.21], [-3.245, -11.283, 13.118], [-0.202, -3.462, 13.582], [-5.874, -9.278, 14.276], [-3.472, -9.398, 14.753], [-0.178, -1.266, 14.95], [-3.475, -5.326, 15.121], [-1.823, -7.433, 14.969], [-3.377, -1.103, 15.067], [-0.235, -5.336, 15.182], [-1.676, -11.343, 15.045], [-4.882, -7.272, 15.005], [-1.965, -3.21, 15.162], [-4.849, -11.428, 15.003], [-4.77, -3.241, 15.281], [-3.331, -11.38, 17.096], [-3.325, -3.238, 17.348], [-3.266, -7.34, 17.173], [-1.897, -9.366, 17.183], [-1.869, -1.182, 17.241], [-1.896, -5.274, 17.281], [-4.907, -1.175, 17.204], [-4.924, -5.309, 17.298], [-5.009, -9.313, 16.952], [-0.562, -7.297, 17.292], [-0.423, -11.421, 17.3], [-0.456, -3.232, 17.318], [-0.252, -1.179, 19.383], [-0.295, -5.294, 19.483], [-0.257, -9.348, 19.238], [-4.883, -11.393, 19.233], [-4.948, -3.237, 19.465], [-4.969, -7.322, 19.297], [-1.896, -3.238, 19.475], [-1.985, -7.322, 19.468], [-1.897, -11.404, 19.308], [-3.573, -9.366, 19.083], [-3.515, -1.212, 19.39], [-3.57, -5.252, 19.463], [-3.229, -3.268, 21.818], [-2.951, -7.328, 22.078], [-3.446, -11.461, 21.337], [-1.85, -1.186, 21.453], [-1.888, -5.274, 21.578], [-1.824, -9.423, 21.339], [-4.957, -5.336, 21.659], [-4.752, -9.208, 21.431], [-4.892, -1.284, 21.586], [-0.164, -11.319, 21.293], [-0.495, -3.219, 21.632], [-0.513, -7.364, 21.691]]}}, {"contact_face": "(110)", "contact_strains_percent": [4.5, -6.3], "area_angstrom2": 74.5, "formula": "Ga85Ni37O101Sc24", "electron_barrier_eV": 0.03, "hole_barrier_eV": 4.15, "interface_energy_J_per_m2": -0.58, "rough_electron_barriers_at_the_semiconductors_upper_and_lower_faces_from_the_field_in_its_middle_eV": [0.34, -0.27], "k_mesh": [4, 4, 1], "largest_force_eV_per_angstrom": 0.059, "relaxation_settled": true, "thickest_mixed_layer_angstrom": 0.2, "contact_atoms": 82, "contact_atoms_over_3.6_angstrom_from_the_semiconductors": 55, "structure_from_the_learned_potential": {"lattice_angstrom": [[4.557, 6.128, 0.0], [-7.596, 6.128, 0.0], [-0.885, 3.875, 39.682]], "species": ["Ni", "Ga", "Sc", "Ga", "Ga", "Sc", "Ni", "Ni", "Ni", "Sc", "Ni", "Ni", "Ga", "Ni", "Ga", "Ga", "Sc", "Sc", "Sc", "O", "Ni", "Sc", "O", "O", "O", "O", "Ga", "Ga", "Ga", "Ga", "O", "O", "O", "O", "Ga", "Ga", "Ga", "Ga", "O", "O", "O", "O", "O", "O", "O", "O", "Ga", "Ga", "Ga", "Ga", "O", "O", "O", "O", "Ga", "Ga", "Ga", "Ga", "O", "O", "O", "O", "O", "O", "O", "O", "Ga", "Ga", "Ga", "Ga", "O", "O", "O", "O", "Ga", "Ga", "Ga", "Ga", "O", "O", "O", "O", "O", "O", "O", "O", "Ga", "Ga", "Ga", "Ga", "O", "O", "O", "O", "Ga", "Ga", "Ga", "Ga", "O", "O", "O", "O", "O", "O", "O", "O", "Ga", "Ga", "Ga", "Ga", "O", "O", "O", "O", "Ga", "Ga", "Ga", "Ga", "O", "O", "O", "O", "O", "O", "O", "O", "Ga", "Ga", "Ga", "Ga", "O", "O", "O", "O", "Ga", "Ga", "Ga", "Ga", "O", "O", "O", "O", "O", "O", "O", "O", "Ga", "Ga", "Ga", "Ga", "O", "O", "O", "O", "Ga", "Ga", "Ga", "Ga", "O", "O", "O", "O", "O", "O", "O", "O", "Ga", "Ga", "Ga", "Ga", "O", "O", "Ga", "O", "Ga", "O", "Ga", "Ga", "O", "O", "O", "O", "O", "O", "O", "O", "Sc", "Sc", "Sc", "Sc", "Sc", "Ni", "Ga", "Ga", "Ni", "Ga", "Ni", "Ni", "Ni", "Ni", "Ni", "Ni", "Ni", "Ni", "Sc", "Ga", "Sc", "Sc", "Ga", "Ga", "Ni", "Ni", "Ni", "Ni", "Ni", "Ni", "Ni", "Sc", "Sc", "Sc", "Ga", "Ga", "Ga", "Ni", "Ni", "Ni", "Ni", "Ni", "Ni", "Sc", "Sc", "Sc", "Ga", "Ga", "Ga", "Ni", "Ni", "Ni", "Ni", "Ni", "Ni", "Sc", "Sc", "Sc", "Ga", "Ga", "Ga"], "cartesian_positions_angstrom": [[-1.711, 11.13, -14.835], [-0.064, 6.616, -14.918], [0.01, 3.648, -15.132], [4.111, 6.592, -15.106], [-4.13, 6.299, -14.665], [-4.077, 9.695, -14.812], [-2.18, 4.955, -14.77], [2.193, 8.195, -14.766], [2.003, 5.66, -14.137], [0.12, 9.448, -14.064], [-2.183, 7.618, -14.24], [-5.92, 7.676, -14.326], [1.338, 3.662, -12.847], [-0.385, 2.003, -13.305], [-1.838, 3.654, -12.844], [-2.249, 9.488, -12.813], [-7.047, 6.078, -12.394], [-1.386, 6.212, -12.274], [1.853, 6.987, -12.083], [-0.236, 9.638, -12.066], [-4.266, 10.494, -11.913], [-4.33, 7.628, -11.98], [3.42, 6.27, -10.992], [0.151, 6.419, -10.874], [-2.868, 6.459, -10.889], [-5.794, 6.423, -10.864], [-1.381, 3.503, -10.394], [0.079, 9.429, -10.275], [1.647, 3.446, -10.297], [-2.97, 9.583, -10.183], [1.668, 8.388, -10.124], [0.093, 2.44, -9.866], [-4.447, 8.39, -9.847], [-1.461, 8.539, -9.759], [0.051, 0.578, -9.463], [-1.538, 6.666, -9.416], [-4.524, 6.535, -9.388], [1.454, 6.638, -9.294], [-4.428, 4.661, -8.974], [-1.459, 4.737, -8.913], [1.562, 4.743, -8.868], [-2.974, 10.894, -8.829], [3.055, 6.783, -8.171], [-6.041, 6.739, -8.119], [-3.02, 6.725, -8.099], [-0.029, 6.781, -8.097], [3.049, 4.851, -7.426], [-3.013, 4.799, -7.455], [0.002, 4.806, -7.43], [-1.55, 10.974, -7.389], [-3.031, 2.89, -7.255], [-4.542, 9.071, -7.166], [0.019, 2.916, -7.152], [-1.533, 9.08, -7.111], [-1.506, 1.967, -6.793], [-6.054, 8.096, -6.789], [-3.041, 8.085, -6.781], [-0.007, 8.133, -6.763], [-3.055, 11.369, -6.268], [-4.546, 5.145, -6.316], [1.519, 5.203, -6.295], [-1.516, 5.148, -6.3], [0.002, 7.605, -5.042], [-1.526, 1.486, -5.052], [-3.039, 7.587, -5.044], [-6.069, 7.596, -5.05], [-3.038, 10.878, -4.484], [-4.557, 4.751, -4.484], [1.519, 4.751, -4.484], [-1.519, 4.751, -4.484], [0.0, 3.757, -4.196], [-4.557, 9.885, -4.196], [-3.038, 3.757, -4.196], [-1.519, 9.885, -4.196], [0.0, 1.848, -3.866], [-4.557, 7.976, -3.866], [1.519, 7.976, -3.866], [-1.519, 7.976, -3.866], [-3.038, 12.213, -3.178], [-4.557, 6.085, -3.178], [1.519, 6.085, -3.178], [-1.519, 6.085, -3.178], [0.0, 8.141, -2.462], [-1.519, 2.013, -2.462], [-3.038, 8.141, -2.462], [-6.076, 8.141, -2.462], [0.0, 6.251, -1.775], [3.038, 6.251, -1.775], [-3.038, 6.251, -1.775], [-6.076, 6.251, -1.775], [0.0, 4.341, -1.445], [3.038, 4.341, -1.445], [-3.038, 4.341, -1.445], [-1.519, 10.469, -1.445], [0.0, 9.476, -1.156], [-1.519, 3.348, -1.156], [-3.038, 9.476, -1.156], [1.519, 3.348, -1.156], [0.0, 0.476, -0.616], [-4.557, 6.604, -0.616], [1.519, 6.604, -0.616], [-1.519, 6.604, -0.616], [0.0, 9.008, 0.616], [-1.519, 2.88, 0.616], [-3.038, 9.008, 0.616], [1.519, 2.88, 0.616], [0.0, 0.008, 1.156], [-4.557, 6.136, 1.156], [1.519, 6.136, 1.156], [-1.519, 6.136, 1.156], [0.0, 5.143, 1.445], [3.038, 5.143, 1.445], [-3.038, 5.143, 1.445], [-6.076, 5.143, 1.445], [0.0, 3.233, 1.775], [-4.557, 9.361, 1.775], [-3.038, 3.233, 1.775], [-1.519, 9.361, 1.775], [0.0, 1.343, 2.462], [-4.557, 7.471, 2.462], [1.519, 7.471, 2.462], [-1.519, 7.471, 2.462], [0.0, 9.527, 3.178], [-1.519, 3.399, 3.178], [-3.038, 9.527, 3.178], [1.519, 3.399, 3.178], [0.0, 7.636, 3.866], [-1.519, 1.509, 3.866], [-3.038, 7.636, 3.866], [-6.076, 7.636, 3.866], [0.0, 5.727, 4.196], [3.038, 5.727, 4.196], [-3.038, 5.727, 4.196], [-6.076, 5.727, 4.196], [-4.557, 4.734, 4.484], [-1.519, 4.734, 4.484], [-3.038, 10.861, 4.484], [1.519, 4.734, 4.484], [-0.003, 1.871, 5.056], [-4.556, 7.995, 5.045], [1.522, 8.011, 5.047], [-1.518, 7.993, 5.054], [-4.547, 4.288, 6.29], [-1.525, 4.292, 6.289], [-3.042, 10.399, 6.262], [1.517, 4.264, 6.265], [-4.562, 7.513, 6.792], [-1.509, 7.51, 6.805], [-0.001, 1.427, 6.817], [1.524, 7.582, 6.808], [0.026, 6.554, 7.165], [-6.086, 6.548, 7.164], [-3.04, 6.549, 7.202], [3.03, 6.579, 7.224], [3.035, 4.639, 7.37], [-1.52, 10.756, 7.39], [0.002, 4.631, 7.396], [-3.039, 4.626, 7.45], [-4.565, 8.859, 8.109], [-1.524, 8.865, 8.117], [0.001, 2.751, 8.162], [-3.014, 2.746, 8.173], [-3.05, 10.934, 8.781], [1.533, 4.806, 8.799], [-1.5, 4.836, 8.887], [-4.587, 4.792, 8.903], [-3.05, 8.973, 9.377], [-1.499, 2.989, 9.551], [1.542, 2.944, 9.57], [-0.079, 9.102, 9.649], [-0.051, 7.2, 9.897], [-6.046, 7.173, 9.917], [1.49, 6.234, 9.924], [-3.038, 7.115, 10.01], [-7.505, 6.108, 10.04], [3.103, 7.179, 10.101], [-4.567, 6.144, 10.186], [-1.508, 6.145, 10.223], [-4.507, 9.396, 10.694], [-1.692, 9.378, 10.748], [0.041, 3.248, 10.766], [-3.042, 3.202, 10.758], [1.569, 5.755, 11.711], [-2.98, 11.794, 11.9], [-1.432, 5.369, 11.925], [-4.628, 5.541, 11.929], [-3.169, 9.711, 12.079], [3.022, 6.984, 12.354], [0.319, 4.368, 12.402], [-3.115, 4.306, 12.415], [-5.92, 5.796, 13.482], [-1.343, 5.939, 14.184], [-3.174, 7.504, 14.184], [0.798, 7.018, 14.321], [-0.341, 9.19, 14.359], [0.192, 2.12, 14.328], [-5.098, 9.053, 14.32], [-2.272, 2.778, 14.269], [3.165, 5.472, 14.433], [-2.775, 9.82, 14.854], [0.861, 4.749, 15.061], [-3.492, 5.104, 15.085], [-7.209, 5.988, 16.113], [-3.545, 2.864, 16.361], [-4.935, 7.279, 16.326], [-5.466, 4.379, 16.298], [-1.228, 7.44, 16.313], [2.832, 7.267, 16.272], [-1.335, 4.278, 16.008], [2.844, 4.14, 16.392], [0.632, 2.709, 16.532], [-0.748, 9.166, 18.437], [-1.413, 2.936, 18.269], [-5.115, 8.954, 18.475], [-5.307, 5.971, 18.671], [-1.224, 6.207, 18.599], [2.876, 5.983, 18.472], [-3.262, 4.655, 18.192], [0.656, 4.715, 18.072], [-2.831, 10.458, 18.367], [-3.208, 7.534, 18.66], [0.994, 7.576, 18.467], [0.415, 1.243, 18.398], [-3.303, 5.95, 20.608], [0.786, 5.923, 20.507], [-7.36, 5.815, 20.63], [-3.071, 9.078, 20.614], [-3.425, 3.105, 20.396], [0.548, 3.175, 20.082], [-1.097, 7.591, 20.581], [-1.505, 1.46, 20.465], [-5.311, 7.591, 20.759], [-5.402, 4.46, 20.601], [-1.36, 4.488, 20.484], [2.681, 4.476, 20.431], [-1.043, 9.131, 22.605], [-1.384, 2.863, 22.592], [-5.122, 8.415, 23.354], [-5.335, 5.89, 22.788], [-1.219, 5.816, 22.551], [2.78, 6.137, 22.507], [-3.403, 4.352, 22.759], [0.868, 4.268, 22.649], [-3.125, 10.449, 22.821], [-3.107, 7.38, 22.71], [0.942, 7.589, 22.41], [0.321, 1.154, 22.951]]}, "structure_relaxed_in_r2scan": {"lattice_angstrom": [[4.557, 6.128, 0.0], [-7.596, 6.128, 0.0], [-0.885, 3.888, 39.62]], "species": ["Ni", "Ga", "Sc", "Ga", "Ga", "Sc", "Ni", "Ni", "Ni", "Sc", "Ni", "Ni", "Ga", "Ni", "Ga", "Ga", "Sc", "Sc", "Sc", "O", "Ni", "Sc", "O", "O", "O", "O", "Ga", "Ga", "Ga", "Ga", "O", "O", "O", "O", "Ga", "Ga", "Ga", "Ga", "O", "O", "O", "O", "O", "O", "O", "O", "Ga", "Ga", "Ga", "Ga", "O", "O", "O", "O", "Ga", "Ga", "Ga", "Ga", "O", "O", "O", "O", "O", "O", "O", "O", "Ga", "Ga", "Ga", "Ga", "O", "O", "O", "O", "Ga", "Ga", "Ga", "Ga", "O", "O", "O", "O", "O", "O", "O", "O", "Ga", "Ga", "Ga", "Ga", "O", "O", "O", "O", "Ga", "Ga", "Ga", "Ga", "O", "O", "O", "O", "O", "O", "O", "O", "Ga", "Ga", "Ga", "Ga", "O", "O", "O", "O", "Ga", "Ga", "Ga", "Ga", "O", "O", "O", "O", "O", "O", "O", "O", "Ga", "Ga", "Ga", "Ga", "O", "O", "O", "O", "Ga", "Ga", "Ga", "Ga", "O", "O", "O", "O", "O", "O", "O", "O", "Ga", "Ga", "Ga", "Ga", "O", "O", "O", "O", "Ga", "Ga", "Ga", "Ga", "O", "O", "O", "O", "O", "O", "O", "O", "Ga", "Ga", "Ga", "Ga", "O", "O", "Ga", "O", "Ga", "O", "Ga", "Ga", "O", "O", "O", "O", "O", "O", "O", "O", "Sc", "Sc", "Sc", "Sc", "Sc", "Ni", "Ga", "Ga", "Ni", "Ga", "Ni", "Ni", "Ni", "Ni", "Ni", "Ni", "Ni", "Ni", "Sc", "Ga", "Sc", "Sc", "Ga", "Ga", "Ni", "Ni", "Ni", "Ni", "Ni", "Ni", "Ni", "Sc", "Sc", "Sc", "Ga", "Ga", "Ga", "Ni", "Ni", "Ni", "Ni", "Ni", "Ni", "Sc", "Sc", "Sc", "Ga", "Ga", "Ga", "Ni", "Ni", "Ni", "Ni", "Ni", "Ni", "Sc", "Sc", "Sc", "Ga", "Ga", "Ga"], "cartesian_positions_angstrom": [[-1.777, 11.135, -14.818], [-0.051, 6.652, -14.829], [-0.074, 3.69, -15.092], [4.095, 6.65, -15.089], [-4.203, 6.295, -14.667], [-4.075, 9.702, -14.807], [-2.259, 4.941, -14.711], [2.179, 8.211, -14.756], [2.032, 5.658, -14.091], [0.065, 9.474, -14.023], [-2.244, 7.536, -14.099], [-5.927, 7.742, -14.356], [1.324, 3.675, -12.848], [-0.374, 2.039, -13.259], [-1.894, 3.614, -12.81], [-2.28, 9.487, -12.786], [-7.116, 6.085, -12.448], [-1.449, 6.158, -12.265], [1.809, 6.963, -12.108], [-0.31, 9.666, -12.027], [-4.306, 10.499, -11.873], [-4.352, 7.633, -12.054], [3.347, 6.264, -10.924], [0.088, 6.406, -10.801], [-2.938, 6.446, -10.822], [-5.89, 6.404, -10.825], [-1.407, 3.472, -10.391], [0.049, 9.42, -10.261], [1.638, 3.444, -10.293], [-3.009, 9.566, -10.171], [1.622, 8.385, -10.076], [0.087, 2.45, -9.814], [-4.483, 8.377, -9.831], [-1.488, 8.538, -9.719], [0.094, 0.566, -9.521], [-1.513, 6.656, -9.432], [-4.497, 6.515, -9.445], [1.474, 6.623, -9.314], [-4.458, 4.655, -8.927], [-1.465, 4.734, -8.861], [1.558, 4.74, -8.825], [-2.976, 10.887, -8.795], [3.066, 6.782, -8.148], [-6.023, 6.735, -8.103], [-3.009, 6.727, -8.077], [-0.001, 6.78, -8.067], [3.066, 4.869, -7.432], [-2.995, 4.821, -7.458], [0.012, 4.817, -7.435], [-1.529, 10.984, -7.41], [-3.017, 2.916, -7.172], [-4.534, 9.085, -7.109], [0.029, 2.934, -7.074], [-1.522, 9.092, -7.046], [-1.492, 1.959, -6.802], [-6.043, 8.087, -6.806], [-3.032, 8.084, -6.792], [0.003, 8.129, -6.768], [-3.039, 11.374, -6.246], [-4.535, 5.158, -6.29], [1.532, 5.212, -6.268], [-1.504, 5.174, -6.268], [0.004, 7.623, -5.018], [-1.522, 1.502, -5.03], [-3.038, 7.609, -5.023], [-6.066, 7.618, -5.03], [-3.038, 10.878, -4.484], [-4.557, 4.751, -4.484], [1.519, 4.751, -4.484], [-1.519, 4.751, -4.484], [0.0, 3.757, -4.196], [-4.557, 9.885, -4.196], [-3.038, 3.757, -4.196], [-1.519, 9.885, -4.196], [0.0, 1.848, -3.866], [-4.557, 7.976, -3.866], [1.519, 7.976, -3.866], [-1.519, 7.976, -3.866], [-3.038, 12.213, -3.178], [-4.557, 6.085, -3.178], [1.519, 6.085, -3.178], [-1.519, 6.085, -3.178], [0.0, 8.141, -2.462], [-1.519, 2.013, -2.462], [-3.038, 8.141, -2.462], [-6.076, 8.141, -2.462], [0.0, 6.251, -1.775], [3.038, 6.251, -1.775], [-3.038, 6.251, -1.775], [-6.076, 6.251, -1.775], [0.0, 4.341, -1.445], [3.038, 4.341, -1.445], [-3.038, 4.341, -1.445], [-1.519, 10.469, -1.445], [0.0, 9.476, -1.156], [-1.519, 3.348, -1.156], [-3.038, 9.476, -1.156], [1.519, 3.348, -1.156], [0.0, 0.476, -0.616], [-4.557, 6.604, -0.616], [1.519, 6.604, -0.616], [-1.519, 6.604, -0.616], [0.0, 9.008, 0.616], [-1.519, 2.88, 0.616], [-3.038, 9.008, 0.616], [1.519, 2.88, 0.616], [0.0, 0.008, 1.156], [-4.557, 6.136, 1.156], [1.519, 6.136, 1.156], [-1.519, 6.136, 1.156], [0.0, 5.143, 1.445], [3.038, 5.143, 1.445], [-3.038, 5.143, 1.445], [-6.076, 5.143, 1.445], [0.0, 3.233, 1.775], [-4.557, 9.361, 1.775], [-3.038, 3.233, 1.775], [-1.519, 9.361, 1.775], [0.0, 1.343, 2.462], [-4.557, 7.471, 2.462], [1.519, 7.471, 2.462], [-1.519, 7.471, 2.462], [0.0, 9.527, 3.178], [-1.519, 3.399, 3.178], [-3.038, 9.527, 3.178], [1.519, 3.399, 3.178], [0.0, 7.636, 3.866], [-1.519, 1.509, 3.866], [-3.038, 7.636, 3.866], [-6.076, 7.636, 3.866], [0.0, 5.727, 4.196], [3.038, 5.727, 4.196], [-3.038, 5.727, 4.196], [-6.076, 5.727, 4.196], [-4.557, 4.734, 4.484], [-1.519, 4.734, 4.484], [-3.038, 10.861, 4.484], [1.519, 4.734, 4.484], [-0.002, 1.856, 5.028], [-4.555, 7.982, 5.019], [1.522, 7.991, 5.021], [-1.518, 7.977, 5.027], [-4.545, 4.272, 6.264], [-1.516, 4.278, 6.261], [-3.036, 10.395, 6.243], [1.523, 4.257, 6.245], [-4.555, 7.51, 6.793], [-1.508, 7.502, 6.806], [0.004, 1.425, 6.819], [1.526, 7.571, 6.809], [0.025, 6.535, 7.092], [-6.079, 6.534, 7.083], [-3.037, 6.522, 7.12], [3.038, 6.563, 7.148], [3.043, 4.627, 7.387], [-1.511, 10.746, 7.408], [0.004, 4.611, 7.417], [-3.032, 4.602, 7.46], [-4.543, 8.858, 8.079], [-1.535, 8.858, 8.086], [0.012, 2.744, 8.133], [-2.997, 2.739, 8.136], [-3.038, 10.948, 8.763], [1.55, 4.811, 8.775], [-1.492, 4.824, 8.84], [-4.591, 4.785, 8.858], [-3.039, 8.961, 9.394], [-1.492, 2.978, 9.589], [1.563, 2.943, 9.604], [-0.081, 9.092, 9.683], [-0.037, 7.182, 9.854], [-6.035, 7.162, 9.855], [1.507, 6.218, 9.957], [-3.025, 7.081, 9.931], [-7.507, 6.118, 10.058], [3.103, 7.176, 10.104], [-4.561, 6.133, 10.175], [-1.493, 6.128, 10.213], [-4.466, 9.367, 10.67], [-1.685, 9.347, 10.722], [0.063, 3.274, 10.721], [-3.054, 3.254, 10.707], [1.56, 5.665, 11.692], [-2.921, 11.752, 11.869], [-1.428, 5.317, 11.865], [-4.622, 5.529, 11.896], [-3.152, 9.698, 12.136], [3.024, 6.813, 12.513], [0.294, 4.332, 12.45], [-3.11, 4.302, 12.438], [-5.874, 5.811, 13.487], [-1.337, 5.956, 14.259], [-3.199, 7.489, 14.192], [0.718, 7.104, 14.238], [-0.379, 9.249, 14.338], [0.2, 2.059, 14.353], [-5.128, 9.038, 14.333], [-2.275, 2.763, 14.232], [3.208, 5.377, 14.427], [-2.754, 9.785, 14.88], [0.886, 4.866, 15.102], [-3.494, 5.15, 15.077], [-7.262, 5.945, 16.155], [-3.524, 2.894, 16.342], [-4.956, 7.275, 16.342], [-5.448, 4.407, 16.306], [-1.224, 7.475, 16.328], [2.781, 7.226, 16.218], [-1.309, 4.196, 15.935], [2.85, 4.11, 16.423], [0.643, 2.734, 16.535], [-0.638, 9.233, 18.413], [-1.41, 2.912, 18.206], [-5.131, 8.974, 18.476], [-5.324, 5.933, 18.648], [-1.231, 6.32, 18.62], [2.877, 5.959, 18.458], [-3.203, 4.718, 18.142], [0.61, 4.772, 18.018], [-2.809, 10.392, 18.394], [-3.274, 7.53, 18.679], [1.02, 7.589, 18.456], [0.4, 1.22, 18.384], [-3.296, 5.966, 20.599], [0.764, 5.941, 20.496], [-7.413, 5.772, 20.634], [-3.189, 9.052, 20.674], [-3.432, 3.167, 20.353], [0.521, 3.201, 20.026], [-1.117, 7.691, 20.553], [-1.518, 1.485, 20.45], [-5.389, 7.569, 20.75], [-5.416, 4.493, 20.62], [-1.366, 4.514, 20.459], [2.633, 4.475, 20.423], [-1.046, 9.183, 22.618], [-1.411, 2.82, 22.636], [-5.154, 8.418, 23.307], [-5.363, 5.888, 22.805], [-1.208, 5.891, 22.503], [2.716, 6.14, 22.483], [-3.399, 4.369, 22.732], [0.82, 4.246, 22.607], [-3.17, 10.459, 22.858], [-3.138, 7.399, 22.676], [0.896, 7.607, 22.402], [0.304, 1.14, 22.925]]}}, {"contact_face": "(110)", "contact_strains_percent": [4.5, -6.3], "area_angstrom2": 74.5, "formula": "Ga84Ni38O97Sc24", "electron_barrier_eV": 0.05, "hole_barrier_eV": 4.14, "interface_energy_J_per_m2": -0.35, "rough_electron_barriers_at_the_semiconductors_upper_and_lower_faces_from_the_field_in_its_middle_eV": [-0.56, 0.65], "k_mesh": [4, 4, 1], "largest_force_eV_per_angstrom": 0.083, "relaxation_settled": true, "thickest_mixed_layer_angstrom": 3.2, "contact_atoms": 82, "contact_atoms_over_3.6_angstrom_from_the_semiconductors": 46, "structure_from_the_learned_potential": {"lattice_angstrom": [[4.557, 6.128, 0.0], [-7.596, 6.128, 0.0], [-1.234, -2.855, 38.801]], "species": ["Sc", "Ga", "Sc", "Ga", "Ga", "Ni", "Ni", "Sc", "Ni", "Ni", "Ni", "Ni", "O", "Ga", "Ni", "Ni", "Ni", "Ga", "Ga", "Sc", "Sc", "Sc", "Sc", "O", "O", "O", "O", "Ga", "Ga", "Ga", "Ga", "O", "O", "O", "O", "Ga", "Ga", "Ga", "Ga", "O", "O", "O", "O", "O", "O", "O", "O", "Ga", "Ga", "Ga", "Ga", "O", "O", "O", "O", "Ga", "Ga", "Ga", "Ga", "O", "O", "O", "O", "O", "O", "O", "O", "Ga", "Ga", "Ga", "Ga", "O", "O", "O", "O", "Ga", "Ga", "Ga", "Ga", "O", "O", "O", "O", "O", "O", "O", "O", "Ga", "Ga", "Ga", "Ga", "O", "O", "O", "O", "Ga", "Ga", "Ga", "Ga", "O", "O", "O", "O", "O", "O", "O", "O", "Ga", "Ga", "Ga", "Ga", "O", "O", "O", "O", "Ga", "Ga", "Ga", "Ga", "O", "O", "O", "O", "O", "O", "O", "O", "Ga", "Ga", "Ga", "Ga", "O", "O", "O", "O", "Ga", "Ga", "Ga", "Ga", "O", "O", "O", "O", "O", "O", "O", "O", "Ga", "Ga", "Ga", "Ga", "O", "O", "O", "O", "Ga", "Ga", "Ga", "Ga", "O", "O", "O", "O", "O", "O", "O", "O", "Ga", "Ga", "Ga", "Ga", "O", "O", "Sc", "O", "O", "Ga", "Sc", "O", "O", "O", "Ga", "O", "Sc", "Sc", "Ni", "Sc", "Ga", "Ni", "Ni", "Ni", "Ga", "Ga", "Ga", "Ni", "Ni", "Ni", "Ni", "Ni", "Ni", "Sc", "Sc", "Ga", "Ga", "Sc", "Ni", "Ga", "Ni", "Ni", "Ni", "Ga", "Ga", "Ga", "Sc", "Sc", "Sc", "Ni", "Ni", "Ni", "Ni", "Ni", "Ni", "Ga", "Ga", "Ga", "Sc", "Sc", "Sc", "Ni", "Ni", "Ni", "Ni", "Ni", "Ni", "Ga", "Ga", "Ga", "Sc", "Sc", "Sc", "Ni", "Ni", "Ni"], "cartesian_positions_angstrom": [[-0.036, 3.599, -14.927], [2.613, 4.758, -14.893], [-6.995, 5.932, -14.922], [-4.084, 6.492, -14.787], [-3.047, 2.832, -14.647], [-2.012, 5.168, -14.724], [-5.074, 4.217, -14.633], [-1.305, 7.729, -14.487], [-3.276, 9.461, -14.191], [-5.502, 8.311, -14.446], [0.721, 6.208, -14.47], [2.97, 7.158, -14.006], [-2.378, 8.149, -12.863], [0.336, 1.81, -12.841], [1.597, 3.855, -12.752], [-1.519, 3.335, -12.765], [-5.724, 6.104, -12.815], [-1.511, 9.918, -12.385], [-0.309, 5.309, -12.519], [-3.402, 4.924, -12.358], [3.616, 5.289, -12.202], [-4.181, 7.962, -11.97], [1.455, 7.519, -11.882], [-3.169, 6.301, -10.848], [-0.065, 6.408, -10.89], [-6.036, 6.408, -10.782], [2.911, 6.417, -10.717], [1.53, 3.514, -10.385], [-1.506, 3.404, -10.377], [-0.096, 9.488, -10.202], [-2.94, 9.65, -10.126], [-4.494, 8.499, -9.952], [1.462, 8.404, -9.913], [0.034, 2.456, -9.848], [-1.565, 8.454, -9.671], [-1.578, 6.566, -9.604], [0.057, 0.602, -9.472], [-4.599, 6.552, -9.431], [1.539, 6.576, -9.25], [-1.55, 4.706, -8.966], [1.531, 4.694, -8.866], [-4.597, 4.661, -8.83], [-3.036, 10.927, -8.79], [-3.067, 6.711, -8.145], [-0.022, 6.718, -8.11], [-6.062, 6.782, -8.105], [3.072, 6.782, -8.082], [-3.049, 4.826, -7.445], [-0.014, 4.824, -7.442], [3.062, 4.843, -7.389], [-1.523, 10.979, -7.374], [-4.53, 9.063, -7.166], [-3.055, 2.915, -7.179], [0.001, 2.946, -7.125], [-1.536, 9.073, -7.064], [-3.037, 8.044, -6.808], [-0.022, 8.079, -6.791], [-6.062, 8.122, -6.789], [-1.52, 1.993, -6.766], [-3.034, 11.37, -6.25], [-4.55, 5.208, -6.272], [1.52, 5.189, -6.287], [-1.531, 5.167, -6.3], [0.003, 7.592, -5.037], [-1.523, 1.483, -5.029], [-3.042, 7.591, -5.04], [-6.075, 7.621, -5.041], [-3.038, 10.878, -4.484], [-4.557, 4.751, -4.484], [1.519, 4.751, -4.484], [-1.519, 4.751, -4.484], [0.0, 3.757, -4.196], [-4.557, 9.885, -4.196], [-3.038, 3.757, -4.196], [-1.519, 9.885, -4.196], [0.0, 1.848, -3.866], [-4.557, 7.976, -3.866], [1.519, 7.976, -3.866], [-1.519, 7.976, -3.866], [-3.038, 12.213, -3.178], [-4.557, 6.085, -3.178], [1.519, 6.085, -3.178], [-1.519, 6.085, -3.178], [0.0, 8.141, -2.462], [-1.519, 2.013, -2.462], [-3.038, 8.141, -2.462], [-6.076, 8.141, -2.462], [0.0, 6.251, -1.775], [3.038, 6.251, -1.775], [-3.038, 6.251, -1.775], [-6.076, 6.251, -1.775], [0.0, 4.341, -1.445], [3.038, 4.341, -1.445], [-3.038, 4.341, -1.445], [-1.519, 10.469, -1.445], [0.0, 9.476, -1.156], [-1.519, 3.348, -1.156], [-3.038, 9.476, -1.156], [1.519, 3.348, -1.156], [0.0, 0.476, -0.616], [-4.557, 6.604, -0.616], [1.519, 6.604, -0.616], [-1.519, 6.604, -0.616], [0.0, 9.008, 0.616], [-1.519, 2.88, 0.616], [-3.038, 9.008, 0.616], [1.519, 2.88, 0.616], [0.0, 0.008, 1.156], [-4.557, 6.136, 1.156], [1.519, 6.136, 1.156], [-1.519, 6.136, 1.156], [0.0, 5.143, 1.445], [3.038, 5.143, 1.445], [-3.038, 5.143, 1.445], [-6.076, 5.143, 1.445], [0.0, 3.233, 1.775], [-4.557, 9.361, 1.775], [-3.038, 3.233, 1.775], [-1.519, 9.361, 1.775], [0.0, 1.343, 2.462], [-4.557, 7.471, 2.462], [1.519, 7.471, 2.462], [-1.519, 7.471, 2.462], [0.0, 9.527, 3.178], [-1.519, 3.399, 3.178], [-3.038, 9.527, 3.178], [1.519, 3.399, 3.178], [0.0, 7.636, 3.866], [-1.519, 1.509, 3.866], [-3.038, 7.636, 3.866], [-6.076, 7.636, 3.866], [0.0, 5.727, 4.196], [3.038, 5.727, 4.196], [-3.038, 5.727, 4.196], [-6.076, 5.727, 4.196], [-4.557, 4.734, 4.484], [-1.519, 4.734, 4.484], [-3.038, 10.861, 4.484], [1.519, 4.734, 4.484], [-0.009, 1.863, 5.081], [-4.558, 7.972, 5.048], [1.524, 7.999, 5.074], [-1.515, 7.987, 5.046], [-4.53, 4.43, 6.322], [-1.507, 4.444, 6.335], [-3.028, 10.378, 6.281], [1.464, 4.295, 6.262], [-4.623, 7.366, 6.733], [-1.47, 7.406, 6.736], [1.574, 7.523, 6.821], [-0.034, 1.459, 6.859], [-6.161, 6.544, 7.238], [3.059, 6.534, 7.252], [0.062, 6.599, 7.302], [-3.04, 6.647, 7.345], [2.999, 4.596, 7.295], [-1.529, 10.801, 7.467], [-3.005, 4.705, 7.511], [0.016, 4.684, 7.541], [-4.7, 8.752, 8.022], [-1.437, 8.819, 8.025], [-2.945, 2.765, 8.127], [-0.02, 2.786, 8.182], [1.609, 4.756, 8.814], [-4.643, 4.736, 8.902], [-1.503, 4.929, 8.966], [-3.13, 10.705, 8.888], [-3.081, 8.793, 8.928], [0.117, 8.972, 9.278], [1.521, 2.816, 9.475], [-1.482, 3.098, 9.686], [-6.03, 7.153, 10.226], [-1.363, 1.261, 10.196], [2.965, 5.449, 10.076], [-3.072, 7.553, 10.257], [-0.285, 7.574, 10.413], [-1.614, 6.223, 10.586], [-4.781, 5.685, 10.768], [-3.102, 3.463, 10.756], [0.165, 3.293, 10.809], [-4.771, 9.675, 10.964], [0.089, 1.354, 11.445], [-1.25, 10.052, 11.599], [-3.053, 8.955, 11.861], [0.272, 8.652, 12.13], [-2.323, 4.66, 12.208], [1.316, 3.765, 12.54], [-0.573, 5.942, 13.308], [-1.514, 10.962, 13.359], [1.74, 6.399, 13.45], [-2.804, 6.786, 13.312], [-5.062, 7.106, 13.43], [3.732, 5.188, 13.537], [-1.793, 2.621, 13.464], [0.197, 1.229, 13.673], [0.609, 8.204, 14.706], [0.015, 3.651, 14.743], [-1.583, 7.118, 15.421], [2.375, 4.483, 15.458], [-6.989, 5.607, 15.535], [-3.22, 9.023, 15.107], [-2.317, 4.631, 15.345], [-0.537, 10.174, 15.507], [-6.194, 8.043, 15.655], [3.007, 7.21, 15.688], [-4.177, 6.438, 15.57], [0.449, 5.885, 15.708], [-4.514, 8.683, 17.246], [1.718, 6.321, 17.816], [-3.648, 4.54, 17.688], [-1.826, 3.005, 17.899], [-2.835, 7.009, 17.589], [-3.886, 11.113, 17.561], [0.894, 3.853, 17.598], [0.004, 8.109, 17.441], [-5.61, 6.05, 17.664], [-1.974, 9.641, 17.513], [-0.089, 1.303, 17.731], [-0.992, 5.518, 17.762], [-0.412, 3.489, 19.914], [-1.374, 7.618, 19.558], [-2.504, 11.578, 19.736], [-0.615, 10.094, 19.752], [-6.207, 8.026, 19.699], [0.343, 5.975, 19.862], [-2.401, 5.018, 19.926], [-3.4, 9.034, 19.632], [3.161, 7.031, 19.837], [2.21, 4.457, 19.778], [-3.345, 2.433, 19.829], [-4.341, 6.499, 19.879], [-3.855, 4.277, 22.032], [-4.805, 8.513, 21.629], [1.77, 6.515, 21.899], [-3.93, 11.099, 21.726], [-1.873, 2.947, 22.006], [-2.984, 6.998, 22.022], [-5.708, 5.97, 22.017], [0.952, 4.062, 22.105], [-0.209, 7.966, 21.928], [-1.112, 5.487, 22.152], [-2.081, 9.611, 21.834], [0.135, 1.668, 21.818]]}, "structure_relaxed_in_r2scan": {"lattice_angstrom": [[4.557, 6.128, 0.0], [-7.596, 6.128, 0.0], [-1.292, -2.964, 38.77]], "species": ["Sc", "Ga", "Sc", "Ga", "Ga", "Ni", "Ni", "Sc", "Ni", "Ni", "Ni", "Ni", "O", "Ga", "Ni", "Ni", "Ni", "Ga", "Ga", "Sc", "Sc", "Sc", "Sc", "O", "O", "O", "O", "Ga", "Ga", "Ga", "Ga", "O", "O", "O", "O", "Ga", "Ga", "Ga", "Ga", "O", "O", "O", "O", "O", "O", "O", "O", "Ga", "Ga", "Ga", "Ga", "O", "O", "O", "O", "Ga", "Ga", "Ga", "Ga", "O", "O", "O", "O", "O", "O", "O", "O", "Ga", "Ga", "Ga", "Ga", "O", "O", "O", "O", "Ga", "Ga", "Ga", "Ga", "O", "O", "O", "O", "O", "O", "O", "O", "Ga", "Ga", "Ga", "Ga", "O", "O", "O", "O", "Ga", "Ga", "Ga", "Ga", "O", "O", "O", "O", "O", "O", "O", "O", "Ga", "Ga", "Ga", "Ga", "O", "O", "O", "O", "Ga", "Ga", "Ga", "Ga", "O", "O", "O", "O", "O", "O", "O", "O", "Ga", "Ga", "Ga", "Ga", "O", "O", "O", "O", "Ga", "Ga", "Ga", "Ga", "O", "O", "O", "O", "O", "O", "O", "O", "Ga", "Ga", "Ga", "Ga", "O", "O", "O", "O", "Ga", "Ga", "Ga", "Ga", "O", "O", "O", "O", "O", "O", "O", "O", "Ga", "Ga", "Ga", "Ga", "O", "O", "Sc", "O", "O", "Ga", "Sc", "O", "O", "O", "Ga", "O", "Sc", "Sc", "Ni", "Sc", "Ga", "Ni", "Ni", "Ni", "Ga", "Ga", "Ga", "Ni", "Ni", "Ni", "Ni", "Ni", "Ni", "Sc", "Sc", "Ga", "Ga", "Sc", "Ni", "Ga", "Ni", "Ni", "Ni", "Ga", "Ga", "Ga", "Sc", "Sc", "Sc", "Ni", "Ni", "Ni", "Ni", "Ni", "Ni", "Ga", "Ga", "Ga", "Sc", "Sc", "Sc", "Ni", "Ni", "Ni", "Ni", "Ni", "Ni", "Ga", "Ga", "Ga", "Sc", "Sc", "Sc", "Ni", "Ni", "Ni"], "cartesian_positions_angstrom": [[-0.019, 3.679, -14.915], [2.602, 4.859, -14.921], [-7.006, 5.936, -14.996], [-4.108, 6.423, -14.718], [-3.096, 2.857, -14.546], [-2.003, 5.174, -14.659], [-5.199, 4.109, -14.62], [-1.452, 7.663, -14.335], [-3.474, 9.438, -14.048], [-5.605, 8.243, -14.681], [0.72, 6.321, -14.444], [2.984, 7.196, -14.014], [-2.471, 8.231, -12.726], [0.343, 1.79, -12.904], [1.659, 3.774, -12.782], [-1.492, 3.339, -12.748], [-5.748, 6.052, -12.86], [-1.524, 9.927, -12.348], [-0.23, 5.282, -12.507], [-3.403, 4.916, -12.362], [3.604, 5.291, -12.232], [-4.303, 7.893, -11.944], [1.485, 7.543, -11.908], [-3.164, 6.263, -10.8], [-0.006, 6.396, -10.829], [-5.984, 6.439, -10.734], [2.947, 6.411, -10.705], [1.553, 3.507, -10.404], [-1.49, 3.407, -10.378], [-0.072, 9.489, -10.186], [-2.941, 9.654, -10.139], [-4.474, 8.497, -9.903], [1.49, 8.412, -9.88], [0.049, 2.472, -9.812], [-1.556, 8.454, -9.663], [-1.572, 6.57, -9.629], [0.077, 0.605, -9.509], [-4.576, 6.558, -9.404], [1.529, 6.57, -9.292], [-1.532, 4.714, -8.923], [1.538, 4.693, -8.843], [-4.582, 4.662, -8.78], [-3.02, 10.931, -8.767], [-3.059, 6.72, -8.106], [-0.001, 6.726, -8.082], [-6.058, 6.788, -8.073], [3.063, 6.782, -8.073], [-3.039, 4.84, -7.445], [-0.012, 4.836, -7.459], [3.063, 4.867, -7.411], [-1.521, 10.998, -7.384], [-4.528, 9.086, -7.105], [-3.048, 2.937, -7.11], [-0.002, 2.964, -7.064], [-1.529, 9.089, -7.017], [-3.031, 8.062, -6.808], [-0.015, 8.084, -6.798], [-6.062, 8.136, -6.791], [-1.517, 1.985, -6.778], [-3.035, 11.376, -6.232], [-4.549, 5.222, -6.247], [1.523, 5.194, -6.266], [-1.525, 5.182, -6.276], [0.003, 7.614, -5.018], [-1.522, 1.499, -5.012], [-3.04, 7.613, -5.02], [-6.074, 7.64, -5.021], [-3.038, 10.878, -4.484], [-4.557, 4.751, -4.484], [1.519, 4.751, -4.484], [-1.519, 4.751, -4.484], [0.0, 3.757, -4.196], [-4.557, 9.885, -4.196], [-3.038, 3.757, -4.196], [-1.519, 9.885, -4.196], [0.0, 1.848, -3.866], [-4.557, 7.976, -3.866], [1.519, 7.976, -3.866], [-1.519, 7.976, -3.866], [-3.038, 12.213, -3.178], [-4.557, 6.085, -3.178], [1.519, 6.085, -3.178], [-1.519, 6.085, -3.178], [0.0, 8.141, -2.462], [-1.519, 2.013, -2.462], [-3.038, 8.141, -2.462], [-6.076, 8.141, -2.462], [0.0, 6.251, -1.775], [3.038, 6.251, -1.775], [-3.038, 6.251, -1.775], [-6.076, 6.251, -1.775], [0.0, 4.341, -1.445], [3.038, 4.341, -1.445], [-3.038, 4.341, -1.445], [-1.519, 10.469, -1.445], [0.0, 9.476, -1.156], [-1.519, 3.348, -1.156], [-3.038, 9.476, -1.156], [1.519, 3.348, -1.156], [0.0, 0.476, -0.616], [-4.557, 6.604, -0.616], [1.519, 6.604, -0.616], [-1.519, 6.604, -0.616], [0.0, 9.008, 0.616], [-1.519, 2.88, 0.616], [-3.038, 9.008, 0.616], [1.519, 2.88, 0.616], [0.0, 0.008, 1.156], [-4.557, 6.136, 1.156], [1.519, 6.136, 1.156], [-1.519, 6.136, 1.156], [0.0, 5.143, 1.445], [3.038, 5.143, 1.445], [-3.038, 5.143, 1.445], [-6.076, 5.143, 1.445], [0.0, 3.233, 1.775], [-4.557, 9.361, 1.775], [-3.038, 3.233, 1.775], [-1.519, 9.361, 1.775], [0.0, 1.343, 2.462], [-4.557, 7.471, 2.462], [1.519, 7.471, 2.462], [-1.519, 7.471, 2.462], [0.0, 9.527, 3.178], [-1.519, 3.399, 3.178], [-3.038, 9.527, 3.178], [1.519, 3.399, 3.178], [0.0, 7.636, 3.866], [-1.519, 1.509, 3.866], [-3.038, 7.636, 3.866], [-6.076, 7.636, 3.866], [0.0, 5.727, 4.196], [3.038, 5.727, 4.196], [-3.038, 5.727, 4.196], [-6.076, 5.727, 4.196], [-4.557, 4.734, 4.484], [-1.519, 4.734, 4.484], [-3.038, 10.861, 4.484], [1.519, 4.734, 4.484], [-0.005, 1.851, 5.048], [-4.558, 7.965, 5.023], [1.516, 7.988, 5.038], [-1.52, 7.977, 5.027], [-4.545, 4.388, 6.294], [-1.512, 4.361, 6.287], [-3.039, 10.387, 6.264], [1.476, 4.294, 6.246], [-4.614, 7.389, 6.739], [-1.499, 7.446, 6.759], [1.54, 7.525, 6.808], [-0.035, 1.455, 6.85], [-6.154, 6.534, 7.157], [3.041, 6.548, 7.163], [0.028, 6.574, 7.209], [-3.046, 6.591, 7.245], [2.994, 4.622, 7.333], [-1.534, 10.802, 7.472], [-2.999, 4.662, 7.497], [-0.006, 4.663, 7.537], [-4.683, 8.761, 8.006], [-1.491, 8.834, 8.036], [-3.01, 2.743, 8.09], [0.008, 2.769, 8.15], [1.584, 4.773, 8.787], [-4.66, 4.742, 8.875], [-1.518, 4.865, 8.883], [-3.185, 10.768, 8.868], [-3.114, 8.886, 9.002], [0.109, 8.992, 9.312], [1.518, 2.806, 9.466], [-1.482, 3.116, 9.719], [-6.05, 7.135, 10.161], [-1.349, 1.261, 10.143], [2.808, 5.489, 10.189], [-3.096, 7.569, 10.242], [-0.29, 7.557, 10.385], [-1.653, 6.295, 10.693], [-4.81, 5.686, 10.763], [-3.13, 3.421, 10.72], [0.168, 3.288, 10.796], [-4.783, 9.631, 10.893], [0.094, 1.331, 11.42], [-1.238, 10.036, 11.532], [-3.046, 8.966, 11.879], [0.252, 8.619, 12.174], [-2.385, 4.646, 12.17], [1.345, 3.706, 12.553], [-0.551, 5.842, 13.32], [-1.474, 10.912, 13.286], [1.749, 6.387, 13.327], [-2.716, 6.787, 13.251], [-5.005, 7.025, 13.434], [3.749, 5.165, 13.504], [-1.775, 2.599, 13.437], [0.246, 1.212, 13.632], [0.65, 8.176, 14.695], [0.045, 3.611, 14.725], [-1.555, 7.065, 15.404], [2.392, 4.426, 15.42], [-6.942, 5.572, 15.475], [-3.165, 8.984, 15.073], [-2.3, 4.579, 15.32], [-0.5, 10.163, 15.463], [-6.135, 8.018, 15.604], [3.022, 7.16, 15.626], [-4.128, 6.424, 15.58], [0.486, 5.862, 15.678], [-4.514, 8.685, 17.257], [1.742, 6.308, 17.755], [-3.572, 4.575, 17.678], [-1.821, 2.992, 17.875], [-2.797, 7.074, 17.583], [-3.862, 11.134, 17.512], [0.903, 3.848, 17.548], [0.021, 8.122, 17.42], [-5.576, 6.044, 17.618], [-1.98, 9.657, 17.423], [-0.071, 1.311, 17.644], [-1.009, 5.521, 17.737], [-0.382, 3.483, 19.835], [-1.45, 7.645, 19.62], [-2.322, 11.751, 19.815], [-0.578, 10.122, 19.725], [-6.168, 8.059, 19.606], [0.334, 6.029, 19.766], [-2.4, 4.996, 20.007], [-3.389, 9.221, 19.591], [3.189, 7.02, 19.752], [2.132, 4.488, 19.839], [-3.383, 2.409, 19.855], [-4.188, 6.71, 19.692], [-3.926, 4.009, 22.094], [-4.871, 8.601, 21.557], [1.885, 6.565, 21.789], [-3.825, 11.168, 21.757], [-1.849, 2.891, 21.99], [-2.911, 7.193, 21.778], [-5.492, 5.985, 22.016], [0.845, 4.158, 22.099], [-0.238, 7.769, 21.983], [-1.474, 5.359, 22.463], [-1.974, 9.669, 21.806], [0.155, 1.572, 21.727]]}}], "notes_on_the_results": {"notes": ["in cells 1 and 4 one or more of the contact's atoms have at least four O neighbours, as in their oxide, which the mixed layer's thickness can miss; the barrier is that of this reacted interface", "at electron barriers under 0.31 eV the Fermi level is inside r²SCAN's own conduction band, whose electrons may hold the barrier up", "in 1 of its 4 cells the two crystals have mixed, so the interface isn't abrupt: the barrier there is that of the mixed layer found, and not of the contact's own crystal and face, and the interface energy includes the heat of that reaction, as far as this thin cell and short search let it go", "the search could add or remove atoms at the chemical potentials given, as if from a reservoir, and the interface energy includes what that gained; had the two crystals been their only source, with pure elements left over, the same cells would give 0.57 J/m², or less if those elements reacted in turn", "the valence edge is the highest level on the k-mesh, without spin–orbit coupling, so the gap and the hole barrier may be a little over this method's converged values"]}, "run_times": ["structure search with the learned potential PET-MAD, 4 runs (240 to 247 atoms): 951 to 1,430 s each on 16 vCPUs (AMD EPYC).", "r²SCAN relaxation, 4 runs (240 to 247 atoms): 464 to 616 s each on 16 vCPUs (AMD EPYC).", "r²SCAN single point (240 atoms): 1,253 s on 16 vCPUs (AMD EPYC).", "r²SCAN single point (240 atoms): 657 s on 16 vCPUs (Intel Xeon).", "r²SCAN single point, 2 runs (243 to 247 atoms): 220 to 461 s each on 60 vCPUs (AMD EPYC, Intel Xeon)."]}